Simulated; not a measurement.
{"material": "α-FeSi₂ on c-BN(110)", "family": "contacts to nitride semiconductors", "design": {"semiconductor": "c-BN", "face": "(110)", "contact": "alpha-FeSi2"}, "name": "α-FeSi₂ on c-BN(110)", "semiconductor": "c-BN", "semiconductor_face": "(110)", "contact": "alpha-FeSi2", "contact_structure": "tetragonal", "contact_space_group": "P4/mmm", "spin": "none, so any magnetic order is left out", "terminating_element": null, "segregated_element": null, "method": "Periodic cells of alternating semiconductor and contact, each with two interfaces and its own orientation of the contact, which takes the strain. The learned potential PET-MAD chose each cell's endings and arrangement. Our DFT code then relaxed all but the semiconductor's middle in r²SCAN (PAW, 480 eV). A barrier joins r²SCAN's Fermi level to the bulk's HSE06 band edges through the electrostatic potential in that middle, with spin–orbit coupling in the valence edge. It and the interface energy are means of the cell's two interfaces. The interface energy is against the bulk semiconductor and the strained contact, whose strain energy is the learned potential's, at the chemical potentials given, which are in the middle of any range that is left free, and against the pure element for any added atoms. That with no reservoir has each cell at the potentials that favour it least, of those that the two crystals allow. A relaxation has settled once its forces are under 0.12 eV/Å and the next step promises under 0.03 eV, or once they are under 0.35 eV/Å and two steps have gained under 0.03 eV.", "check_against_measurements": {"summary": "This method failed its comparison with measurements on such contacts. Against published electron barriers of 13 contacts on GaN and AlN, it was 1.16 eV off (root mean square), though studies of n-type and p-type layers differ by more than that among themselves. Within one study, the difference between two contacts was 1.00 eV off, which is worse than the 0.42 eV of predicting none. AlGaN₂, BN, most compounds and interface energies are unchecked. That comparison came before the search was made to favour stoichiometric faces, and a rerun of most of its cases was still worse than predicting none. The calculated gaps of GaN and AlN are 3.15 and 5.61 eV, against a measured 3.43 (Liu et al., MRS Proceedings) and 6.02 (Physical Review B 82, 075208, 2010). So these values are this method's, and aren't known to be a real contact's.", "properties": {}}, "notes": ["every interface is clean and at 0 K; the search lets the outer 3 to 4 Å of each crystal mix, which for a reactive metal can take up most or all of the contact, as that may be only 11 Å thick", "the search is short and can miss the lowest arrangement, and the barriers have no image lowering or band bending", "the k-mesh is shifted to leave out the zone's centre, so states at a band's very edge aren't sampled; a negative barrier means that the Fermi level lies in the band, and its size is rough", "VASP supplied the band edges' small steps from the k-mesh to the true extrema, and the spin–orbit shift", "in choosing the cells, any more or less N than a stoichiometric face has was priced at whichever end of the semiconductor's range of chemical potentials favours it least"], "electron_barrier_eV": 2.9, "hole_barrier_eV": 2.88, "hse06_band_gap_eV": 5.78, "interface_energy_J_per_m2": 4.34, "interface_energy_with_no_reservoir_J_per_m2": 4.58, "values_are": "means over the cells", "cells_without_a_result": 0, "barrier_standard_error_eV": 0.22, "barrier_standard_error_is": "from these cells' scatter", "chemical_potentials_against_the_elements_eV": {"B": -1.32, "N": -1.32, "Fe": -0.32, "Si": -0.16}, "cells": [{"contact_face": "(001)", "contact_strains_percent": [1.0, -4.8], "area_angstrom2": 55.4, "formula": "B96Fe24N96Si48", "electron_barrier_eV": 2.29, "hole_barrier_eV": 3.49, "interface_energy_J_per_m2": 3.31, "k_mesh": [4, 4, 1], "largest_force_eV_per_angstrom": 0.244, "relaxation_settled": true, "thickest_mixed_layer_angstrom": 0.0, "contact_atoms": 72, "contact_atoms_over_3.6_angstrom_from_the_semiconductors": 44, "structure_from_the_learned_potential": {"lattice_angstrom": [[0.0, 7.227, 0.0], [-7.665, 0.0, 0.0], [-3.193, 3.599, 36.009]], "species": ["Si", "Si", "Si", "Si", "Si", "Si", "Si", "Si", "Fe", "Fe", "Fe", "Fe", "Fe", "Fe", "Fe", "Fe", "Si", "Si", "Si", "Si", "Si", "Si", "Si", "Si", "N", "N", "B", "B", "B", "B", "N", "N", "N", "N", "B", "B", "B", "B", "N", "N", "N", "N", "B", "B", "B", "B", "N", "N", "N", "N", "B", "B", "B", "B", "N", "N", "N", "N", "B", "B", "B", "B", "N", "N", "N", "N", "B", "B", "B", "B", "N", "N", "N", "N", "B", "B", "B", "B", "N", "N", "N", "N", "B", "B", "N", "N", "N", "N", "N", "N", "B", "B", "B", "B", "B", "B", "N", "N", "N", "N", "N", "N", "B", "B", "B", "B", "B", "B", "N", "N", "N", "N", "N", "N", "B", "B", "B", "B", "B", "B", "N", "N", "N", "N", "N", "N", "B", "B", "B", "B", "B", "B", "N", "N", "N", "N", "N", "N", "B", "B", "B", "B", "B", "B", "N", "N", "N", "N", "N", "N", "B", "B", "B", "B", "B", "B", "B", "B", "N", "N", "N", "N", "B", "B", "B", "B", "N", "N", "N", "N", "B", "B", "B", "B", "N", "N", "N", "N", "B", "B", "B", "B", "N", "N", "N", "N", "B", "B", "B", "B", "N", "N", "N", "N", "B", "B", "B", "B", "N", "N", "N", "N", "B", "B", "B", "B", "N", "N", "N", "N", "B", "B", "B", "B", "N", "N", "Si", "Si", "Si", "Si", "Si", "Si", "Si", "Si", "Fe", "Fe", "Fe", "Fe", "Fe", "Fe", "Fe", "Fe", "Si", "Si", "Si", "Si", "Si", "Si", "Si", "Si", "Si", "Si", "Si", "Si", "Si", "Si", "Si", "Si", "Fe", "Fe", "Fe", "Fe", "Fe", "Fe", "Fe", "Fe", "Si", "Si", "Si", "Si", "Si", "Si", "Si", "Si"], "cartesian_positions_angstrom": [[-5.107, 6.57, -14.322], [-5.107, 2.956, -14.322], [-3.157, 1.147, -14.263], [-7.054, 1.147, -14.268], [-7.054, 4.76, -14.268], [-3.157, 4.76, -14.263], [-1.273, 2.959, -14.185], [-1.273, 6.572, -14.185], [-5.108, 4.771, -12.954], [-5.108, 1.158, -12.954], [-3.195, 2.95, -12.918], [-7.02, 2.951, -12.919], [-3.195, 6.564, -12.918], [-7.02, 6.564, -12.92], [-1.276, 4.782, -12.471], [-1.276, 1.169, -12.471], [-5.109, 2.967, -11.52], [-5.109, 6.58, -11.522], [-6.895, 4.732, -11.48], [-3.322, 4.731, -11.478], [-6.895, 1.118, -11.48], [-3.322, 1.117, -11.479], [-1.279, 2.995, -11.176], [-1.281, 6.608, -11.177], [-5.111, 2.66, -9.685], [-5.111, 6.269, -9.692], [-6.461, 1.797, -9.614], [-6.462, 5.408, -9.614], [-3.762, 5.404, -9.61], [-3.762, 1.794, -9.614], [-2.475, 2.681, -9.521], [-2.477, 6.298, -9.523], [-0.08, 2.693, -9.518], [-0.084, 6.302, -9.516], [-1.28, 5.553, -9.197], [-1.274, 1.941, -9.195], [-5.112, -0.007, -8.383], [-5.109, 3.609, -8.376], [-6.394, 0.889, -8.339], [-3.828, 0.882, -8.344], [-6.394, 4.499, -8.342], [-3.823, 4.493, -8.338], [-2.562, 3.614, -8.268], [-2.566, 0.001, -8.267], [-7.654, 3.618, -8.261], [-7.653, 0.003, -8.26], [-1.277, 4.481, -8.238], [-1.278, 0.866, -8.238], [-5.112, 6.317, -7.073], [-5.107, 2.698, -7.072], [-3.843, 1.79, -7.036], [-6.376, 5.406, -7.031], [-3.847, 5.406, -7.033], [-6.376, 1.795, -7.026], [-2.566, 2.701, -7.008], [-7.657, 2.702, -7.003], [-2.567, 6.315, -7.004], [0.009, 6.315, -7.0], [-1.278, 5.432, -6.935], [-1.277, 1.819, -6.937], [-5.11, -0.007, -5.76], [-5.11, 3.603, -5.76], [-6.378, 4.512, -5.758], [-3.841, 0.9, -5.76], [-3.841, 4.511, -5.762], [-6.379, 0.899, -5.755], [-7.65, 3.612, -5.723], [-2.565, 3.612, -5.726], [-2.564, 0.003, -5.724], [-7.652, 0.002, -5.722], [-1.275, 4.51, -5.722], [-1.276, 0.902, -5.719], [-5.114, 6.323, -4.483], [-5.113, 2.71, -4.482], [-3.839, 1.809, -4.468], [-6.383, 5.418, -4.467], [-6.383, 1.808, -4.466], [-3.838, 5.422, -4.469], [0.004, 2.712, -4.464], [-2.558, 6.324, -4.467], [-2.561, 2.711, -4.466], [0.007, 6.326, -4.466], [-1.274, 5.427, -4.449], [-1.277, 1.817, -4.445], [-1.278, 4.517, -3.194], [-1.278, 0.903, -3.194], [-6.387, 4.517, -3.194], [-6.387, 0.903, -3.194], [-3.832, 4.517, -3.194], [-3.832, 0.903, -3.194], [0.0, 0.0, -3.194], [0.0, 3.613, -3.194], [-5.11, 0.0, -3.194], [-5.11, 3.613, -3.194], [-2.555, 0.0, -3.194], [-2.555, 3.613, -3.194], [0.0, 6.323, -1.916], [0.0, 2.71, -1.916], [-5.11, 6.323, -1.916], [-5.11, 2.71, -1.916], [-2.555, 6.323, -1.916], [-2.555, 2.71, -1.916], [-6.387, 1.807, -1.916], [-6.387, 5.42, -1.916], [-3.832, 1.807, -1.916], [-3.832, 5.42, -1.916], [-1.278, 1.807, -1.916], [-1.278, 5.42, -1.916], [-6.387, 0.903, -0.639], [-6.387, 4.517, -0.639], [-3.832, 0.903, -0.639], [-3.832, 4.517, -0.639], [-1.278, 0.903, -0.639], [-1.278, 4.517, -0.639], [-5.11, 3.613, -0.639], [-5.11, 7.227, -0.639], [-2.555, 3.613, -0.639], [-2.555, 7.227, -0.639], [0.0, 3.613, -0.639], [0.0, 7.227, -0.639], [-5.11, 2.71, 0.639], [-5.11, 6.323, 0.639], [-2.555, 2.71, 0.639], [-2.555, 6.323, 0.639], [-7.665, 2.71, 0.639], [-7.665, 6.323, 0.639], [-3.832, 5.42, 0.639], [-3.832, 1.807, 0.639], [-1.278, 5.42, 0.639], [-1.278, 1.807, 0.639], [-6.387, 5.42, 0.639], [-6.387, 1.807, 0.639], [-3.832, 4.517, 1.916], [-3.832, 0.903, 1.916], [-1.278, 4.517, 1.916], [-1.278, 0.903, 1.916], [-6.387, 4.517, 1.916], [-6.387, 0.903, 1.916], [-2.555, 0.0, 1.916], [-2.555, 3.613, 1.916], [0.0, 0.0, 1.916], [0.0, 3.613, 1.916], [-5.11, 0.0, 1.916], [-5.11, 3.613, 1.916], [-2.555, 6.323, 3.194], [-2.555, 2.71, 3.194], [0.0, 6.323, 3.194], [0.0, 2.71, 3.194], [-5.11, 6.323, 3.194], [-5.11, 2.71, 3.194], [-1.278, 1.807, 3.194], [-1.278, 5.42, 3.194], [-6.387, 1.807, 3.194], [-6.387, 5.42, 3.194], [-3.832, 1.807, 3.194], [-3.832, 5.42, 3.194], [-2.554, 0.005, 4.449], [-2.552, 3.622, 4.446], [-3.836, 0.906, 4.469], [-1.275, 0.905, 4.466], [-1.27, 4.517, 4.463], [-3.838, 4.515, 4.465], [-7.661, -0.0, 4.468], [-5.114, 0.0, 4.468], [-5.117, 3.613, 4.47], [-7.657, 3.613, 4.466], [-6.389, 4.518, 4.483], [-6.389, 0.903, 4.483], [-2.557, 2.711, 5.719], [-2.556, 6.322, 5.725], [-3.842, 1.809, 5.728], [-1.268, 5.419, 5.723], [-1.269, 1.81, 5.723], [-3.838, 5.416, 5.726], [-5.11, 6.319, 5.758], [-5.12, 2.702, 5.759], [-7.658, 6.316, 5.758], [-7.662, 2.71, 5.758], [-6.393, 1.8, 5.762], [-6.383, 5.414, 5.764], [-2.554, 3.628, 6.934], [-2.553, 0.018, 6.937], [-3.845, 0.894, 7.003], [-1.27, 4.512, 7.003], [-1.267, 0.9, 6.999], [-3.841, 4.506, 7.004], [-5.124, -0.012, 7.032], [-5.122, 3.601, 7.031], [0.01, 3.603, 7.034], [-7.653, -0.008, 7.029], [-6.388, 0.9, 7.077], [-6.389, 4.511, 7.078], [-2.555, 2.677, 8.233], [-2.562, 6.289, 8.233], [-3.839, 1.813, 8.26], [-1.272, 1.81, 8.262], [-1.272, 5.429, 8.262], [-3.848, 5.425, 8.262], [-0.009, 2.688, 8.34], [-5.106, 6.31, 8.342], [-0.008, 6.306, 8.333], [-5.103, 2.688, 8.336], [-6.388, 1.803, 8.385], [-6.388, 5.42, 8.383], [-2.556, 3.75, 9.187], [-2.556, 0.137, 9.187], [-1.357, 0.878, 9.514], [-3.754, 4.492, 9.515], [-3.752, 0.883, 9.514], [-1.361, 4.496, 9.512], [-0.07, -0.013, 9.609], [-5.037, -0.006, 9.613], [-0.075, 3.604, 9.61], [-5.039, 3.6, 9.607], [-6.388, 0.85, 9.686], [-6.388, 4.463, 9.682], [-2.558, 1.185, 11.172], [-2.558, 4.799, 11.172], [-0.509, 6.537, 11.473], [-4.601, 2.924, 11.473], [-0.509, 2.923, 11.473], [-4.601, 6.537, 11.474], [-6.386, 1.158, 11.514], [-6.386, 4.771, 11.512], [-2.555, 2.975, 12.467], [-2.555, 6.588, 12.468], [-0.636, 4.757, 12.911], [-0.636, 1.143, 12.912], [-4.473, 1.144, 12.914], [-4.473, 4.757, 12.914], [-6.387, 6.579, 12.946], [-6.387, 2.966, 12.946], [-2.554, 4.769, 14.177], [-2.554, 1.156, 14.177], [-0.672, 2.955, 14.254], [-0.672, 6.568, 14.255], [-4.438, 2.956, 14.26], [-4.438, 6.569, 14.26], [-6.387, 4.767, 14.312], [-6.386, 1.154, 14.312], [-0.642, 2.945, 16.593], [-6.38, 1.138, 16.624], [-4.462, 2.945, 16.601], [-2.555, 1.139, 16.564], [-0.642, 6.559, 16.593], [-6.38, 4.752, 16.624], [-4.462, 6.558, 16.601], [-2.555, 4.752, 16.564], [-0.64, 1.14, 17.973], [-6.379, 6.559, 18.028], [-4.463, 1.139, 18.001], [-2.557, 6.559, 18.0], [-0.64, 4.753, 17.973], [-6.379, 2.946, 18.028], [-4.463, 4.753, 18.001], [-2.557, 2.946, 18.0], [-0.639, 2.948, 19.374], [-6.377, 1.141, 19.406], [-4.464, 2.948, 19.435], [-2.558, 1.142, 19.398], [-0.639, 6.561, 19.374], [-6.377, 4.755, 19.406], [-4.464, 6.561, 19.435], [-2.558, 4.755, 19.398]]}, "structure_relaxed_in_r2scan": {"lattice_angstrom": [[0.0, 7.227, 0.0], [-7.665, 0.0, 0.0], [-3.195, 3.617, 36.067]], "species": ["Si", "Si", "Si", "Si", "Si", "Si", "Si", "Si", "Fe", "Fe", "Fe", "Fe", "Fe", "Fe", "Fe", "Fe", "Si", "Si", "Si", "Si", "Si", "Si", "Si", "Si", "N", "N", "B", "B", "B", "B", "N", "N", "N", "N", "B", "B", "B", "B", "N", "N", "N", "N", "B", "B", "B", "B", "N", "N", "N", "N", "B", "B", "B", "B", "N", "N", "N", "N", "B", "B", "B", "B", "N", "N", "N", "N", "B", "B", "B", "B", "N", "N", "N", "N", "B", "B", "B", "B", "N", "N", "N", "N", "B", "B", "N", "N", "N", "N", "N", "N", "B", "B", "B", "B", "B", "B", "N", "N", "N", "N", "N", "N", "B", "B", "B", "B", "B", "B", "N", "N", "N", "N", "N", "N", "B", "B", "B", "B", "B", "B", "N", "N", "N", "N", "N", "N", "B", "B", "B", "B", "B", "B", "N", "N", "N", "N", "N", "N", "B", "B", "B", "B", "B", "B", "N", "N", "N", "N", "N", "N", "B", "B", "B", "B", "B", "B", "B", "B", "N", "N", "N", "N", "B", "B", "B", "B", "N", "N", "N", "N", "B", "B", "B", "B", "N", "N", "N", "N", "B", "B", "B", "B", "N", "N", "N", "N", "B", "B", "B", "B", "N", "N", "N", "N", "B", "B", "B", "B", "N", "N", "N", "N", "B", "B", "B", "B", "N", "N", "N", "N", "B", "B", "B", "B", "N", "N", "Si", "Si", "Si", "Si", "Si", "Si", "Si", "Si", "Fe", "Fe", "Fe", "Fe", "Fe", "Fe", "Fe", "Fe", "Si", "Si", "Si", "Si", "Si", "Si", "Si", "Si", "Si", "Si", "Si", "Si", "Si", "Si", "Si", "Si", "Fe", "Fe", "Fe", "Fe", "Fe", "Fe", "Fe", "Fe", "Si", "Si", "Si", "Si", "Si", "Si", "Si", "Si"], "cartesian_positions_angstrom": [[-5.11, 6.612, -14.34], [-5.11, 2.998, -14.34], [-3.144, 1.191, -14.285], [-7.074, 1.191, -14.286], [-7.074, 4.804, -14.286], [-3.144, 4.804, -14.285], [-1.277, 3.0, -14.213], [-1.277, 6.613, -14.213], [-5.112, 4.81, -12.978], [-5.112, 1.196, -12.977], [-3.188, 2.996, -12.926], [-7.034, 2.996, -12.924], [-3.188, 6.61, -12.926], [-7.034, 6.61, -12.924], [-1.277, 4.822, -12.432], [-1.277, 1.209, -12.432], [-5.11, 3.01, -11.541], [-5.11, 6.623, -11.54], [-6.881, 4.768, -11.49], [-3.34, 4.769, -11.492], [-6.881, 1.155, -11.49], [-3.34, 1.155, -11.492], [-1.278, 3.045, -11.168], [-1.277, 6.658, -11.168], [-5.112, 2.686, -9.675], [-5.109, 6.301, -9.673], [-6.464, 1.825, -9.608], [-6.462, 5.439, -9.612], [-3.758, 5.438, -9.61], [-3.758, 1.827, -9.612], [-2.478, 2.708, -9.502], [-2.478, 6.32, -9.504], [-0.077, 2.709, -9.503], [-0.076, 6.323, -9.502], [-1.277, 5.542, -9.252], [-1.277, 1.929, -9.251], [-5.105, 0.02, -8.391], [-5.114, 3.631, -8.392], [-6.393, 0.902, -8.327], [-3.821, 0.908, -8.33], [-6.395, 4.523, -8.327], [-3.829, 4.517, -8.328], [-2.562, 3.634, -8.28], [-2.562, 0.015, -8.278], [-7.657, 3.632, -8.278], [-7.662, 0.021, -8.278], [-1.276, 4.504, -8.236], [-1.282, 0.891, -8.233], [-5.115, 6.33, -7.07], [-5.108, 2.717, -7.067], [-3.843, 1.811, -7.038], [-6.38, 5.424, -7.035], [-3.845, 5.43, -7.042], [-6.377, 1.815, -7.041], [-2.564, 2.72, -6.999], [-7.662, 2.717, -6.997], [-2.561, 6.331, -6.995], [0.005, 6.332, -6.999], [-1.278, 5.441, -6.964], [-1.281, 1.828, -6.96], [-5.112, 0.0, -5.773], [-5.112, 3.615, -5.771], [-6.382, 4.521, -5.748], [-3.843, 0.906, -5.752], [-3.842, 4.521, -5.759], [-6.381, 0.907, -5.757], [-7.655, 3.62, -5.731], [-2.566, 3.622, -5.733], [-2.568, 0.007, -5.73], [-7.654, 0.006, -5.732], [-1.277, 4.522, -5.727], [-1.278, 0.906, -5.725], [-5.109, 6.328, -4.482], [-5.113, 2.714, -4.482], [-3.839, 1.811, -4.472], [-6.382, 5.426, -4.47], [-6.383, 1.808, -4.474], [-3.838, 5.421, -4.474], [0.002, 2.71, -4.464], [-2.557, 6.322, -4.464], [-2.556, 2.71, -4.466], [-0.0, 6.323, -4.464], [-1.278, 5.421, -4.457], [-1.277, 1.809, -4.457], [-1.278, 4.517, -3.194], [-1.278, 0.903, -3.194], [-6.387, 4.517, -3.194], [-6.387, 0.903, -3.194], [-3.832, 4.517, -3.194], [-3.832, 0.903, -3.194], [0.0, 0.0, -3.194], [0.0, 3.613, -3.194], [-5.11, 0.0, -3.194], [-5.11, 3.613, -3.194], [-2.555, 0.0, -3.194], [-2.555, 3.613, -3.194], [0.0, 6.323, -1.916], [0.0, 2.71, -1.916], [-5.11, 6.323, -1.916], [-5.11, 2.71, -1.916], [-2.555, 6.323, -1.916], [-2.555, 2.71, -1.916], [-6.387, 1.807, -1.916], [-6.387, 5.42, -1.916], [-3.832, 1.807, -1.916], [-3.832, 5.42, -1.916], [-1.278, 1.807, -1.916], [-1.278, 5.42, -1.916], [-6.387, 0.903, -0.639], [-6.387, 4.517, -0.639], [-3.832, 0.903, -0.639], [-3.832, 4.517, -0.639], [-1.278, 0.903, -0.639], [-1.278, 4.517, -0.639], [-5.11, 3.613, -0.639], [-5.11, 7.227, -0.639], [-2.555, 3.613, -0.639], [-2.555, 7.227, -0.639], [0.0, 3.613, -0.639], [0.0, 7.227, -0.639], [-5.11, 2.71, 0.639], [-5.11, 6.323, 0.639], [-2.555, 2.71, 0.639], [-2.555, 6.323, 0.639], [-7.665, 2.71, 0.639], [-7.665, 6.323, 0.639], [-3.832, 5.42, 0.639], [-3.832, 1.807, 0.639], [-1.278, 5.42, 0.639], [-1.278, 1.807, 0.639], [-6.387, 5.42, 0.639], [-6.387, 1.807, 0.639], [-3.832, 4.517, 1.916], [-3.832, 0.903, 1.916], [-1.278, 4.517, 1.916], [-1.278, 0.903, 1.916], [-6.387, 4.517, 1.916], [-6.387, 0.903, 1.916], [-2.555, 0.0, 1.916], [-2.555, 3.613, 1.916], [0.0, 0.0, 1.916], [0.0, 3.613, 1.916], [-5.11, 0.0, 1.916], [-5.11, 3.613, 1.916], [-2.555, 6.323, 3.194], [-2.555, 2.71, 3.194], [0.0, 6.323, 3.194], [0.0, 2.71, 3.194], [-5.11, 6.323, 3.194], [-5.11, 2.71, 3.194], [-1.278, 1.807, 3.194], [-1.278, 5.42, 3.194], [-6.387, 1.807, 3.194], [-6.387, 5.42, 3.194], [-3.832, 1.807, 3.194], [-3.832, 5.42, 3.194], [-2.555, 0.001, 4.457], [-2.554, 3.615, 4.457], [-3.832, 0.903, 4.464], [-1.276, 0.901, 4.463], [-1.276, 4.518, 4.465], [-3.832, 4.516, 4.464], [-7.66, 0.003, 4.471], [-5.114, 0.005, 4.47], [-5.114, 3.616, 4.472], [-7.662, 3.616, 4.47], [-6.389, 4.517, 4.481], [-6.388, 0.906, 4.483], [-2.555, 2.714, 5.726], [-2.554, 6.327, 5.724], [-3.842, 1.812, 5.732], [-1.265, 5.428, 5.732], [-1.268, 1.812, 5.729], [-3.843, 5.428, 5.73], [-5.118, 6.328, 5.751], [-5.118, 2.711, 5.752], [-7.654, 6.326, 5.752], [-7.658, 2.712, 5.75], [-6.388, 1.806, 5.772], [-6.385, 5.418, 5.77], [-2.553, 3.636, 6.96], [-2.557, 0.019, 6.961], [-3.837, 0.914, 7.002], [-1.269, 4.527, 7.001], [-1.276, 0.913, 6.998], [-3.836, 4.528, 6.998], [-5.117, 0.004, 7.039], [-5.116, 3.619, 7.036], [0.01, 3.617, 7.036], [-7.658, 0.007, 7.036], [-6.386, 0.905, 7.066], [-6.387, 4.519, 7.068], [-2.552, 2.702, 8.237], [-2.558, 6.316, 8.239], [-3.838, 1.832, 8.28], [-1.268, 1.828, 8.279], [-1.273, 5.444, 8.28], [-3.839, 5.44, 8.281], [-0.006, 2.718, 8.331], [-5.103, 6.328, 8.331], [-0.006, 6.328, 8.327], [-5.107, 2.714, 8.328], [-6.39, 1.823, 8.389], [-6.387, 5.437, 8.391], [-2.556, 3.741, 9.254], [-2.555, 0.127, 9.256], [-1.354, 0.907, 9.506], [-3.756, 4.52, 9.508], [-3.755, 0.907, 9.505], [-1.354, 4.52, 9.505], [-0.075, 0.023, 9.61], [-5.034, 0.024, 9.611], [-0.075, 3.638, 9.612], [-5.034, 3.635, 9.609], [-6.387, 0.883, 9.677], [-6.386, 4.495, 9.678], [-2.554, 1.245, 11.17], [-2.553, 4.859, 11.17], [-0.492, 6.582, 11.493], [-4.616, 2.968, 11.492], [-0.492, 2.968, 11.494], [-4.615, 6.581, 11.492], [-6.386, 1.209, 11.543], [-6.386, 4.822, 11.543], [-2.555, 3.022, 12.434], [-2.555, 6.636, 12.434], [-0.644, 4.81, 12.928], [-0.644, 1.196, 12.928], [-4.463, 1.196, 12.925], [-4.463, 4.81, 12.925], [-6.384, 6.623, 12.98], [-6.384, 3.009, 12.98], [-2.554, 4.812, 14.215], [-2.554, 1.199, 14.215], [-0.688, 3.004, 14.286], [-0.688, 6.617, 14.286], [-4.422, 3.004, 14.287], [-4.422, 6.617, 14.287], [-6.386, 4.811, 14.342], [-6.387, 1.198, 14.342], [-0.644, 2.998, 16.621], [-6.386, 1.192, 16.652], [-4.462, 2.998, 16.628], [-2.555, 1.191, 16.6], [-0.644, 6.611, 16.621], [-6.386, 4.805, 16.652], [-4.461, 6.611, 16.628], [-2.555, 4.804, 16.6], [-0.647, 1.191, 17.989], [-6.379, 6.611, 18.08], [-4.464, 1.191, 17.994], [-2.562, 6.611, 18.074], [-0.647, 4.804, 17.989], [-6.379, 2.998, 18.08], [-4.464, 4.804, 17.994], [-2.562, 2.997, 18.074], [-0.64, 2.998, 19.417], [-6.382, 1.191, 19.448], [-4.471, 2.997, 19.469], [-2.564, 1.191, 19.441], [-0.64, 6.612, 19.417], [-6.382, 4.804, 19.448], [-4.471, 6.611, 19.469], [-2.564, 4.804, 19.441]]}}, {"contact_face": "(100)", "contact_strains_percent": [1.0, 0.2], "area_angstrom2": 55.4, "formula": "B90Fe27N90Si40", "electron_barrier_eV": 3.14, "hole_barrier_eV": 2.64, "interface_energy_J_per_m2": 4.58, "rough_electron_barriers_at_the_semiconductors_upper_and_lower_faces_from_the_field_in_its_middle_eV": [3.2, 3.07], "k_mesh": [6, 4, 1], "largest_force_eV_per_angstrom": 0.192, "relaxation_settled": true, "thickest_mixed_layer_angstrom": 0.0, "contact_atoms": 67, "contact_atoms_over_3.6_angstrom_from_the_semiconductors": 40, "structure_from_the_learned_potential": {"lattice_angstrom": [[5.11, 0.0, 0.0], [0.0, 10.84, 0.0], [2.554, 1.726, 34.47]], "species": ["Fe", "Fe", "Fe", "Fe", "Si", "Si", "Si", "Si", "Si", "Si", "Si", "Si", "Fe", "Fe", "Fe", "Fe", "Fe", "Fe", "N", "N", "N", "N", "N", "B", "B", "B", "B", "N", "B", "B", "B", "B", "N", "N", "N", "N", "B", "B", "B", "B", "N", "N", "N", "N", "B", "B", "N", "B", "B", "N", "N", "N", "B", "B", "B", "B", "B", "N", "N", "B", "N", "B", "N", "B", "N", "N", "N", "B", "N", "B", "N", "B", "B", "N", "N", "B", "N", "B", "N", "N", "N", "N", "N", "N", "B", "B", "B", "B", "B", "B", "N", "N", "N", "N", "N", "N", "B", "B", "B", "B", "B", "B", "N", "N", "N", "N", "N", "N", "B", "B", "B", "B", "B", "B", "N", "N", "N", "N", "N", "N", "B", "B", "B", "B", "B", "B", "N", "N", "N", "N", "N", "N", "B", "B", "B", "B", "B", "B", "N", "N", "N", "N", "N", "N", "B", "B", "B", "B", "B", "B", "N", "N", "B", "B", "B", "N", "N", "N", "B", "N", "B", "B", "B", "N", "B", "N", "N", "N", "B", "B", "N", "N", "B", "B", "N", "N", "B", "B", "B", "B", "N", "N", "N", "N", "B", "B", "B", "B", "N", "B", "B", "B", "B", "N", "N", "N", "N", "N", "Fe", "Fe", "Fe", "Fe", "Fe", "Si", "Si", "Si", "Si", "Si", "Si", "Si", "Si", "Fe", "Fe", "Fe", "Fe", "Si", "Si", "Si", "Si", "Si", "Si", "Si", "Si", "Fe", "Fe", "Fe", "Fe", "Si", "Si", "Si", "Si", "Si", "Si", "Si", "Si", "Fe", "Fe", "Fe", "Fe", "Si", "Si", "Si", "Si", "Si", "Si", "Si", "Si"], "cartesian_positions_angstrom": [[0.0, 7.104, -13.968], [0.003, 9.809, -13.954], [0.002, 1.688, -13.947], [0.001, 4.411, -13.922], [3.816, 3.1, -12.514], [1.293, 3.099, -12.516], [1.382, 8.424, -12.514], [3.723, 8.426, -12.518], [1.322, 5.72, -12.478], [3.785, 5.72, -12.481], [1.297, 0.319, -12.463], [3.81, 0.321, -12.467], [-0.006, 9.717, -11.331], [-0.004, 7.093, -11.327], [2.556, 1.761, -11.266], [-0.0, 1.736, -11.267], [5.109, 4.374, -11.145], [2.555, 4.458, -11.001], [2.556, 6.172, -9.578], [0.006, 2.79, -9.57], [5.114, 6.249, -9.57], [2.561, 2.779, -9.554], [2.555, 9.884, -9.52], [3.843, 1.946, -9.522], [1.277, 1.948, -9.523], [1.28, 5.419, -9.479], [3.833, 5.422, -9.48], [5.113, 9.91, -9.469], [1.287, 9.174, -9.41], [3.826, 9.173, -9.416], [2.546, 7.191, -8.358], [2.548, 0.03, -8.338], [1.272, 8.081, -8.354], [3.824, 8.074, -8.359], [3.824, 0.935, -8.331], [1.274, 0.942, -8.331], [-0.002, 0.059, -8.306], [5.106, 7.205, -8.31], [2.554, 3.634, -8.25], [0.003, 3.631, -8.248], [1.271, 4.497, -8.25], [3.84, 4.499, -8.248], [2.546, 9.937, -7.034], [-0.008, 9.935, -7.032], [3.821, 9.029, -7.027], [1.274, 9.03, -7.019], [2.554, 6.321, -7.034], [1.278, 1.815, -7.002], [3.831, 1.816, -7.005], [-0.0, 2.707, -7.009], [2.553, 2.708, -7.006], [-0.003, 6.32, -7.017], [1.276, 5.425, -6.994], [3.832, 5.427, -6.989], [2.549, -0.005, -5.747], [2.551, 7.224, -5.753], [5.108, -0.011, -5.742], [1.271, 0.895, -5.746], [3.826, 8.131, -5.757], [5.103, 7.223, -5.744], [1.271, 8.125, -5.758], [-0.001, 3.619, -5.73], [3.828, 0.894, -5.747], [2.55, 3.616, -5.727], [1.274, 4.522, -5.731], [3.828, 4.519, -5.732], [2.545, 9.938, -4.474], [3.825, 9.034, -4.465], [2.554, 6.33, -4.472], [1.275, 9.027, -4.468], [-0.002, 9.932, -4.469], [3.831, 1.807, -4.46], [1.276, 1.808, -4.462], [-0.002, 2.713, -4.473], [-0.003, 6.326, -4.467], [3.83, 5.422, -4.456], [2.553, 2.712, -4.468], [1.278, 5.425, -4.457], [3.832, 4.517, -3.194], [3.832, 8.13, -3.194], [3.832, 0.903, -3.194], [1.278, 4.517, -3.194], [1.278, 8.13, -3.194], [1.278, 0.903, -3.194], [0.0, 7.227, -3.194], [0.0, 0.0, -3.194], [0.0, 3.613, -3.194], [2.555, 7.227, -3.194], [2.555, 0.0, -3.194], [2.555, 3.613, -3.194], [0.0, 6.323, -1.916], [0.0, 9.936, -1.916], [0.0, 2.71, -1.916], [2.555, 6.323, -1.916], [2.555, 9.936, -1.916], [2.555, 2.71, -1.916], [1.278, 9.033, -1.916], [1.278, 1.807, -1.916], [1.278, 5.42, -1.916], [3.832, 9.033, -1.916], [3.832, 1.807, -1.916], [3.832, 5.42, -1.916], [1.278, 8.13, -0.639], [1.278, 0.903, -0.639], [1.278, 4.517, -0.639], [3.832, 8.13, -0.639], [3.832, 0.903, -0.639], [3.832, 4.517, -0.639], [2.555, 0.0, -0.639], [2.555, 3.613, -0.639], [2.555, 7.227, -0.639], [5.11, 0.0, -0.639], [5.11, 3.613, -0.639], [5.11, 7.227, -0.639], [2.555, 9.936, 0.639], [2.555, 2.71, 0.639], [2.555, 6.323, 0.639], [0.0, 9.936, 0.639], [0.0, 2.71, 0.639], [0.0, 6.323, 0.639], [3.832, 1.807, 0.639], [3.832, 5.42, 0.639], [3.832, 9.033, 0.639], [1.278, 1.807, 0.639], [1.278, 5.42, 0.639], [1.278, 9.033, 0.639], [3.832, 0.903, 1.916], [3.832, 4.517, 1.916], [3.832, 8.13, 1.916], [1.278, 0.903, 1.916], [1.278, 4.517, 1.916], [1.278, 8.13, 1.916], [0.0, 3.613, 1.916], [0.0, 7.227, 1.916], [0.0, 0.0, 1.916], [2.555, 3.613, 1.916], [2.555, 7.227, 1.916], [2.555, 0.0, 1.916], [0.0, 2.71, 3.194], [0.0, 6.323, 3.194], [0.0, 9.936, 3.194], [2.555, 2.71, 3.194], [2.555, 6.323, 3.194], [2.555, 9.936, 3.194], [1.278, 5.42, 3.194], [1.278, 9.033, 3.194], [1.278, 1.807, 3.194], [3.832, 5.42, 3.194], [3.832, 9.033, 3.194], [3.832, 1.807, 3.194], [1.277, 0.897, 4.452], [3.824, 0.899, 4.453], [2.552, -0.007, 4.455], [-0.003, 0.001, 4.454], [2.564, 3.606, 4.472], [3.836, 8.124, 4.471], [3.834, 4.521, 4.477], [1.286, 4.513, 4.471], [0.004, 7.223, 4.471], [1.282, 8.122, 4.471], [2.56, 7.222, 4.464], [0.003, 3.616, 4.469], [1.274, 1.794, 5.712], [0.0, 9.927, 5.729], [3.835, 1.795, 5.717], [2.553, 9.916, 5.74], [2.552, 2.695, 5.741], [5.11, 2.699, 5.742], [3.84, 9.029, 5.733], [1.27, 9.027, 5.732], [0.011, 6.328, 5.764], [2.558, 6.33, 5.756], [3.844, 5.414, 5.75], [1.282, 5.403, 5.747], [1.289, 0.864, 6.969], [3.82, 0.867, 6.974], [2.557, 0.006, 6.975], [5.108, -0.001, 6.995], [2.564, 3.581, 7.044], [2.563, 7.287, 7.045], [1.283, 8.166, 7.071], [3.843, 4.458, 7.071], [3.839, 8.166, 7.069], [1.284, 4.456, 7.075], [0.009, 3.565, 7.078], [0.005, 7.262, 7.088], [3.845, 5.554, 8.134], [1.271, 5.552, 8.136], [2.557, 6.292, 8.19], [1.28, 1.796, 8.199], [3.832, 1.795, 8.202], [1.272, 9.198, 8.249], [3.841, 9.199, 8.244], [0.003, 6.266, 8.259], [2.557, 2.627, 8.28], [5.111, 2.545, 8.295], [5.112, 10.01, 8.319], [2.556, 10.001, 8.329], [0.0, 0.819, 9.744], [2.555, 0.641, 9.885], [2.559, 8.873, 9.967], [2.554, 3.422, 10.035], [2.557, 6.071, 10.045], [3.934, 7.5, 11.128], [1.179, 7.501, 11.129], [3.915, 10.204, 11.169], [1.195, 10.204, 11.17], [1.251, 2.026, 11.196], [3.856, 2.027, 11.197], [1.176, 4.761, 11.217], [3.937, 4.758, 11.216], [2.556, 8.834, 12.606], [2.556, 0.702, 12.616], [2.556, 6.125, 12.646], [2.555, 3.411, 12.662], [3.941, 10.183, 13.879], [3.943, 2.057, 13.9], [3.933, 4.775, 13.911], [3.934, 7.481, 13.883], [1.168, 10.185, 13.88], [1.166, 2.058, 13.9], [1.176, 4.777, 13.911], [1.175, 7.483, 13.882], [2.557, 0.7, 15.248], [2.557, 3.412, 15.276], [2.557, 6.126, 15.277], [2.557, 8.832, 15.247], [3.937, 10.188, 16.568], [3.936, 2.057, 16.583], [3.936, 4.77, 16.588], [3.937, 7.48, 16.574], [1.173, 10.189, 16.568], [1.174, 2.058, 16.583], [1.174, 4.771, 16.588], [1.172, 7.482, 16.575], [2.557, 0.699, 17.887], [2.558, 3.412, 17.905], [2.556, 6.126, 17.917], [2.557, 8.832, 17.881], [3.934, 10.187, 19.248], [3.94, 2.057, 19.27], [3.945, 4.762, 19.265], [3.945, 7.485, 19.257], [1.174, 10.189, 19.248], [1.17, 2.06, 19.271], [1.165, 4.764, 19.264], [1.163, 7.487, 19.257]]}, "structure_relaxed_in_r2scan": {"lattice_angstrom": [[5.11, 0.0, 0.0], [0.0, 10.84, 0.0], [2.552, 1.198, 34.64]], "species": ["Fe", "Fe", "Fe", "Fe", "Si", "Si", "Si", "Si", "Si", "Si", "Si", "Si", "Fe", "Fe", "Fe", "Fe", "Fe", "Fe", "N", "N", "N", "N", "N", "B", "B", "B", "B", "N", "B", "B", "B", "B", "N", "N", "N", "N", "B", "B", "B", "B", "N", "N", "N", "N", "B", "B", "N", "B", "B", "N", "N", "N", "B", "B", "B", "B", "B", "N", "N", "B", "N", "B", "N", "B", "N", "N", "N", "B", "N", "B", "N", "B", "B", "N", "N", "B", "N", "B", "N", "N", "N", "N", "N", "N", "B", "B", "B", "B", "B", "B", "N", "N", "N", "N", "N", "N", "B", "B", "B", "B", "B", "B", "N", "N", "N", "N", "N", "N", "B", "B", "B", "B", "B", "B", "N", "N", "N", "N", "N", "N", "B", "B", "B", "B", "B", "B", "N", "N", "N", "N", "N", "N", "B", "B", "B", "B", "B", "B", "N", "N", "N", "N", "N", "N", "B", "B", "B", "B", "B", "B", "N", "N", "B", "B", "B", "N", "N", "N", "B", "N", "B", "B", "B", "N", "B", "N", "N", "N", "B", "B", "N", "N", "B", "B", "N", "N", "B", "B", "B", "B", "N", "N", "N", "N", "B", "B", "B", "B", "N", "B", "B", "B", "B", "N", "N", "N", "N", "N", "Fe", "Fe", "Fe", "Fe", "Fe", "Si", "Si", "Si", "Si", "Si", "Si", "Si", "Si", "Fe", "Fe", "Fe", "Fe", "Si", "Si", "Si", "Si", "Si", "Si", "Si", "Si", "Fe", "Fe", "Fe", "Fe", "Si", "Si", "Si", "Si", "Si", "Si", "Si", "Si", "Fe", "Fe", "Fe", "Fe", "Si", "Si", "Si", "Si", "Si", "Si", "Si", "Si"], "cartesian_positions_angstrom": [[0.002, 7.588, -14.035], [0.002, 10.289, -14.011], [0.001, 2.183, -14.0], [0.001, 4.862, -14.015], [3.828, 3.583, -12.472], [1.283, 3.583, -12.472], [1.349, 8.894, -12.546], [3.768, 8.894, -12.544], [1.323, 6.252, -12.698], [3.791, 6.253, -12.697], [1.276, 0.774, -12.565], [3.838, 0.771, -12.562], [0.006, 10.199, -11.364], [0.004, 7.482, -11.356], [2.556, 2.078, -11.315], [0.001, 2.133, -11.312], [5.111, 5.07, -11.259], [2.556, 5.068, -11.283], [2.555, 6.264, -9.575], [-0.0, 2.695, -9.472], [5.11, 6.316, -9.643], [2.556, 2.698, -9.49], [2.554, 9.851, -9.546], [3.836, 1.93, -9.467], [1.274, 1.93, -9.467], [1.295, 5.504, -9.502], [3.816, 5.504, -9.502], [5.109, 9.906, -9.477], [1.283, 9.157, -9.399], [3.825, 9.158, -9.398], [2.554, 7.215, -8.348], [2.553, 0.004, -8.342], [1.271, 8.092, -8.326], [3.838, 8.09, -8.327], [3.828, 0.889, -8.319], [1.28, 0.89, -8.319], [-0.0, 0.037, -8.297], [5.11, 7.22, -8.312], [2.557, 3.653, -8.314], [0.002, 3.648, -8.308], [1.272, 4.532, -8.299], [3.841, 4.533, -8.299], [2.557, 9.929, -7.02], [-0.002, 9.931, -7.014], [3.829, 9.032, -7.002], [1.281, 9.037, -7.004], [2.555, 6.324, -7.028], [1.283, 1.813, -7.02], [3.829, 1.813, -7.022], [0.001, 2.713, -7.018], [2.556, 2.718, -7.024], [-0.0, 6.325, -7.026], [1.28, 5.426, -7.015], [3.83, 5.427, -7.015], [2.555, -0.001, -5.748], [2.555, 7.222, -5.752], [5.11, 0.001, -5.744], [1.278, 0.901, -5.746], [3.833, 8.125, -5.742], [5.11, 7.226, -5.746], [1.277, 8.125, -5.746], [0.002, 3.611, -5.747], [3.832, 0.9, -5.749], [2.557, 3.612, -5.75], [1.279, 4.518, -5.742], [3.836, 4.517, -5.743], [2.555, 9.936, -4.468], [3.834, 9.037, -4.465], [2.556, 6.326, -4.469], [1.277, 9.035, -4.467], [0.002, 9.939, -4.468], [3.833, 1.806, -4.471], [1.281, 1.808, -4.469], [0.001, 2.709, -4.469], [0.0, 6.325, -4.47], [3.833, 5.42, -4.47], [2.557, 2.712, -4.468], [1.278, 5.421, -4.47], [3.832, 4.517, -3.194], [3.832, 8.13, -3.194], [3.832, 0.903, -3.194], [1.278, 4.517, -3.194], [1.278, 8.13, -3.194], [1.278, 0.903, -3.194], [0.0, 7.227, -3.194], [0.0, 0.0, -3.194], [0.0, 3.613, -3.194], [2.555, 7.227, -3.194], [2.555, 0.0, -3.194], [2.555, 3.613, -3.194], [0.0, 6.323, -1.916], [0.0, 9.936, -1.916], [0.0, 2.71, -1.916], [2.555, 6.323, -1.916], [2.555, 9.936, -1.916], [2.555, 2.71, -1.916], [1.278, 9.033, -1.916], [1.278, 1.807, -1.916], [1.278, 5.42, -1.916], [3.832, 9.033, -1.916], [3.832, 1.807, -1.916], [3.832, 5.42, -1.916], [1.278, 8.13, -0.639], [1.278, 0.903, -0.639], [1.278, 4.517, -0.639], [3.832, 8.13, -0.639], [3.832, 0.903, -0.639], [3.832, 4.517, -0.639], [2.555, 0.0, -0.639], [2.555, 3.613, -0.639], [2.555, 7.227, -0.639], [5.11, 0.0, -0.639], [5.11, 3.613, -0.639], [5.11, 7.227, -0.639], [2.555, 9.936, 0.639], [2.555, 2.71, 0.639], [2.555, 6.323, 0.639], [0.0, 9.936, 0.639], [0.0, 2.71, 0.639], [0.0, 6.323, 0.639], [3.832, 1.807, 0.639], [3.832, 5.42, 0.639], [3.832, 9.033, 0.639], [1.278, 1.807, 0.639], [1.278, 5.42, 0.639], [1.278, 9.033, 0.639], [3.832, 0.903, 1.916], [3.832, 4.517, 1.916], [3.832, 8.13, 1.916], [1.278, 0.903, 1.916], [1.278, 4.517, 1.916], [1.278, 8.13, 1.916], [0.0, 3.613, 1.916], [0.0, 7.227, 1.916], [0.0, 0.0, 1.916], [2.555, 3.613, 1.916], [2.555, 7.227, 1.916], [2.555, 0.0, 1.916], [0.0, 2.71, 3.194], [0.0, 6.323, 3.194], [0.0, 9.936, 3.194], [2.555, 2.71, 3.194], [2.555, 6.323, 3.194], [2.555, 9.936, 3.194], [1.278, 5.42, 3.194], [1.278, 9.033, 3.194], [1.278, 1.807, 3.194], [3.832, 5.42, 3.194], [3.832, 9.033, 3.194], [3.832, 1.807, 3.194], [1.278, 0.897, 4.459], [3.833, 0.897, 4.459], [2.556, -0.002, 4.462], [0.0, -0.004, 4.465], [2.556, 3.613, 4.471], [3.835, 8.129, 4.477], [3.833, 4.519, 4.476], [1.279, 4.519, 4.476], [0.001, 7.227, 4.479], [1.277, 8.129, 4.477], [2.556, 7.228, 4.475], [0.001, 3.613, 4.48], [1.28, 1.804, 5.724], [0.003, 9.935, 5.742], [3.833, 1.804, 5.723], [2.558, 9.927, 5.748], [2.557, 2.704, 5.724], [5.111, 2.696, 5.745], [3.843, 9.039, 5.751], [1.273, 9.039, 5.751], [-0.0, 6.338, 5.761], [2.554, 6.342, 5.753], [3.836, 5.431, 5.746], [1.273, 5.431, 5.746], [1.288, 0.876, 6.989], [3.822, 0.876, 6.988], [2.555, 0.015, 6.993], [5.11, 0.01, 7.017], [2.554, 3.601, 7.021], [2.557, 7.301, 7.062], [1.275, 8.178, 7.086], [3.837, 4.466, 7.049], [3.838, 8.179, 7.085], [1.271, 4.466, 7.049], [-0.001, 3.567, 7.078], [0.001, 7.268, 7.105], [3.842, 5.534, 8.111], [1.269, 5.534, 8.111], [2.555, 6.277, 8.163], [1.292, 1.831, 8.204], [3.819, 1.831, 8.204], [1.263, 9.208, 8.268], [3.846, 9.208, 8.268], [-0.0, 6.246, 8.264], [2.555, 2.667, 8.213], [5.11, 2.57, 8.3], [5.11, 10.02, 8.345], [2.554, 9.994, 8.381], [-0.001, 0.836, 9.779], [2.554, 0.539, 9.93], [2.554, 8.886, 10.021], [2.552, 3.3, 10.029], [2.552, 6.148, 10.036], [3.922, 7.496, 11.182], [1.184, 7.496, 11.183], [3.934, 10.165, 11.263], [1.174, 10.165, 11.263], [1.282, 1.976, 11.237], [3.825, 1.976, 11.236], [1.222, 4.735, 11.16], [3.883, 4.735, 11.16], [2.553, 8.795, 12.677], [2.554, 0.645, 12.679], [2.553, 6.083, 12.659], [2.553, 3.354, 12.673], [3.942, 10.14, 13.958], [3.938, 2.012, 13.951], [3.934, 4.733, 13.92], [3.936, 7.424, 13.926], [1.165, 10.14, 13.958], [1.169, 2.012, 13.951], [1.172, 4.733, 13.92], [1.171, 7.424, 13.927], [2.553, 0.655, 15.329], [2.553, 3.361, 15.315], [2.553, 6.073, 15.312], [2.553, 8.786, 15.319], [3.934, 10.139, 16.646], [3.933, 2.015, 16.648], [3.933, 4.718, 16.632], [3.933, 7.427, 16.628], [1.174, 10.139, 16.646], [1.174, 2.015, 16.648], [1.174, 4.718, 16.632], [1.174, 7.427, 16.628], [2.554, 0.658, 17.986], [2.554, 3.368, 17.98], [2.553, 6.072, 17.974], [2.554, 8.783, 17.978], [3.937, 10.15, 19.327], [3.934, 2.022, 19.358], [3.944, 4.713, 19.341], [3.941, 7.414, 19.313], [1.17, 10.15, 19.327], [1.173, 2.022, 19.358], [1.162, 4.713, 19.341], [1.166, 7.414, 19.314]]}}, {"contact_face": "(001)", "contact_strains_percent": [1.0, -4.8], "area_angstrom2": 55.4, "formula": "B96Fe32N96Si48", "electron_barrier_eV": 3.26, "hole_barrier_eV": 2.52, "interface_energy_J_per_m2": 4.84, "k_mesh": [6, 4, 1], "largest_force_eV_per_angstrom": 0.3, "relaxation_settled": true, "thickest_mixed_layer_angstrom": 0.0, "contact_atoms": 80, "contact_atoms_over_3.6_angstrom_from_the_semiconductors": 48, "structure_from_the_learned_potential": {"lattice_angstrom": [[5.11, 0.0, 0.0], [0.0, 10.84, 0.0], [1.283, -0.936, 37.708]], "species": ["Si", "Si", "Si", "Si", "Si", "Si", "Si", "Si", "Fe", "Fe", "Fe", "Fe", "Fe", "Fe", "Fe", "Fe", "N", "N", "N", "N", "B", "B", "B", "B", "B", "B", "N", "N", "N", "N", "B", "B", "N", "N", "B", "B", "N", "B", "B", "N", "B", "B", "N", "N", "N", "N", "B", "B", "N", "B", "N", "B", "B", "B", "B", "N", "N", "B", "N", "N", "B", "B", "N", "N", "B", "B", "B", "N", "N", "B", "N", "N", "B", "B", "N", "N", "N", "N", "N", "N", "N", "N", "B", "B", "B", "B", "B", "B", "N", "N", "N", "N", "N", "N", "B", "B", "B", "B", "B", "B", "N", "N", "N", "N", "N", "N", "B", "B", "B", "B", "B", "B", "N", "N", "N", "N", "N", "N", "B", "B", "B", "B", "B", "B", "N", "N", "N", "N", "N", "N", "B", "B", "B", "B", "B", "B", "N", "N", "N", "N", "N", "N", "B", "B", "B", "B", "B", "B", "N", "N", "N", "N", "B", "N", "N", "B", "B", "B", "B", "B", "N", "N", "N", "B", "N", "B", "N", "N", "B", "B", "B", "B", "B", "B", "B", "B", "N", "N", "N", "N", "N", "B", "B", "N", "N", "N", "B", "B", "B", "N", "N", "B", "B", "B", "N", "N", "N", "N", "B", "B", "B", "B", "B", "B", "N", "N", "N", "N", "Fe", "Fe", "Fe", "Fe", "Fe", "Fe", "Fe", "Fe", "Si", "Si", "Si", "Si", "Si", "Si", "Si", "Si", "Si", "Si", "Si", "Si", "Si", "Si", "Si", "Si", "Fe", "Fe", "Fe", "Fe", "Fe", "Fe", "Fe", "Fe", "Si", "Si", "Si", "Si", "Si", "Si", "Si", "Si", "Si", "Si", "Si", "Si", "Si", "Si", "Si", "Si", "Fe", "Fe", "Fe", "Fe", "Fe", "Fe", "Fe", "Fe", "Si", "Si", "Si", "Si", "Si", "Si", "Si", "Si"], "cartesian_positions_angstrom": [[1.276, 4.736, -12.594], [3.831, 4.736, -12.594], [3.831, 1.972, -12.516], [1.277, 1.972, -12.516], [1.279, 10.236, -12.497], [3.833, 10.236, -12.497], [3.833, 7.479, -12.506], [1.278, 7.479, -12.507], [2.553, 3.362, -11.362], [-0.002, 3.362, -11.362], [2.554, 6.079, -11.3], [-0.001, 6.079, -11.301], [2.555, 8.887, -11.258], [-0.0, 8.888, -11.259], [2.554, 0.693, -11.048], [-0.001, 0.693, -11.049], [2.558, 9.985, -9.572], [2.554, 2.591, -9.585], [-0.0, 9.991, -9.574], [0.004, 2.59, -9.583], [3.836, 9.15, -9.523], [1.277, 9.153, -9.52], [3.834, 1.773, -9.497], [1.28, 1.769, -9.495], [3.839, 5.535, -9.467], [1.283, 5.533, -9.469], [2.56, 6.299, -9.448], [0.007, 6.3, -9.451], [3.834, 4.458, -8.355], [1.28, 4.461, -8.355], [2.557, 3.581, -8.334], [0.005, 3.582, -8.333], [3.836, 8.166, -8.312], [1.279, 8.165, -8.312], [0.004, 7.276, -8.306], [2.557, 7.279, -8.305], [3.838, 0.87, -8.246], [2.56, 0.006, -8.254], [0.005, 0.004, -8.253], [1.28, 0.869, -8.241], [1.282, 5.411, -7.029], [3.836, 5.411, -7.03], [0.003, 6.324, -7.025], [2.558, 6.324, -7.028], [0.002, 2.703, -7.027], [2.555, 2.702, -7.028], [3.831, 9.032, -6.999], [1.281, 9.032, -7.0], [2.557, 9.932, -7.002], [3.835, 1.803, -6.992], [-0.001, 9.928, -7.003], [1.279, 1.8, -6.987], [0.001, 3.618, -5.751], [2.554, 3.619, -5.753], [0.0, 7.221, -5.736], [1.276, 4.519, -5.759], [3.833, 4.518, -5.762], [2.556, 7.222, -5.739], [1.276, 8.12, -5.746], [3.833, 8.121, -5.748], [2.558, 0.007, -5.726], [0.0, 0.004, -5.726], [1.277, 0.899, -5.728], [3.834, 0.904, -5.731], [3.834, 5.413, -4.47], [1.278, 9.028, -4.466], [1.275, 5.415, -4.468], [-0.002, 6.318, -4.468], [-0.001, 2.72, -4.472], [3.832, 9.028, -4.467], [2.554, 6.315, -4.47], [2.553, 2.72, -4.472], [1.278, 1.814, -4.464], [3.832, 1.815, -4.462], [2.553, 9.936, -4.467], [-0.001, 9.935, -4.466], [3.832, 4.517, -3.194], [3.832, 8.13, -3.194], [3.832, 0.903, -3.194], [1.278, 4.517, -3.194], [1.278, 8.13, -3.194], [1.278, 0.903, -3.194], [0.0, 7.227, -3.194], [0.0, 0.0, -3.194], [0.0, 3.613, -3.194], [2.555, 7.227, -3.194], [2.555, 0.0, -3.194], [2.555, 3.613, -3.194], [0.0, 6.323, -1.916], [0.0, 9.936, -1.916], [0.0, 2.71, -1.916], [2.555, 6.323, -1.916], [2.555, 9.936, -1.916], [2.555, 2.71, -1.916], [1.278, 9.033, -1.916], [1.278, 1.807, -1.916], [1.278, 5.42, -1.916], [3.832, 9.033, -1.916], [3.832, 1.807, -1.916], [3.832, 5.42, -1.916], [1.278, 8.13, -0.639], [1.278, 0.903, -0.639], [1.278, 4.517, -0.639], [3.832, 8.13, -0.639], [3.832, 0.903, -0.639], [3.832, 4.517, -0.639], [2.555, 0.0, -0.639], [2.555, 3.613, -0.639], [2.555, 7.227, -0.639], [5.11, 0.0, -0.639], [5.11, 3.613, -0.639], [5.11, 7.227, -0.639], [2.555, 9.936, 0.639], [2.555, 2.71, 0.639], [2.555, 6.323, 0.639], [0.0, 9.936, 0.639], [0.0, 2.71, 0.639], [0.0, 6.323, 0.639], [3.832, 1.807, 0.639], [3.832, 5.42, 0.639], [3.832, 9.033, 0.639], [1.278, 1.807, 0.639], [1.278, 5.42, 0.639], [1.278, 9.033, 0.639], [3.832, 0.903, 1.916], [3.832, 4.517, 1.916], [3.832, 8.13, 1.916], [1.278, 0.903, 1.916], [1.278, 4.517, 1.916], [1.278, 8.13, 1.916], [0.0, 3.613, 1.916], [0.0, 7.227, 1.916], [0.0, 0.0, 1.916], [2.555, 3.613, 1.916], [2.555, 7.227, 1.916], [2.555, 0.0, 1.916], [0.0, 2.71, 3.194], [0.0, 6.323, 3.194], [0.0, 9.936, 3.194], [2.555, 2.71, 3.194], [2.555, 6.323, 3.194], [2.555, 9.936, 3.194], [1.278, 5.42, 3.194], [1.278, 9.033, 3.194], [1.278, 1.807, 3.194], [3.832, 5.42, 3.194], [3.832, 9.033, 3.194], [3.832, 1.807, 3.194], [3.829, 0.906, 4.47], [1.275, 0.903, 4.463], [1.277, 4.52, 4.472], [1.275, 8.133, 4.464], [-0.002, 0.001, 4.465], [3.83, 4.519, 4.466], [3.833, 8.129, 4.472], [2.556, 3.612, 4.461], [5.108, 3.614, 4.464], [2.551, 7.231, 4.468], [2.554, -0.0, 4.464], [5.114, 7.228, 4.471], [5.106, 2.706, 5.728], [2.556, 2.709, 5.73], [5.108, 9.93, 5.744], [1.277, 1.816, 5.721], [2.558, 9.93, 5.742], [3.833, 1.816, 5.724], [2.556, 6.324, 5.753], [5.114, 6.321, 5.758], [1.28, 9.029, 5.736], [3.833, 9.03, 5.741], [1.282, 5.423, 5.749], [3.834, 5.422, 5.745], [2.552, 3.611, 6.99], [5.114, 3.606, 6.987], [2.556, 0.007, 6.994], [5.109, 0.008, 6.995], [1.275, 0.903, 6.998], [3.832, 0.904, 6.998], [3.835, 4.51, 7.024], [1.274, 4.509, 7.017], [3.832, 8.131, 7.021], [5.108, 7.218, 7.031], [2.558, 7.217, 7.026], [1.278, 8.128, 7.024], [5.11, 2.68, 8.246], [2.556, 2.68, 8.249], [3.834, 1.813, 8.254], [1.278, 1.815, 8.25], [3.832, 9.087, 8.299], [5.108, 9.977, 8.302], [2.555, 9.978, 8.304], [1.278, 9.091, 8.298], [3.832, 5.386, 8.339], [1.276, 5.383, 8.328], [5.109, 6.266, 8.353], [2.553, 6.27, 8.355], [3.831, 8.108, 9.444], [1.276, 8.113, 9.445], [5.109, 7.339, 9.469], [2.552, 7.341, 9.472], [0.006, 3.579, 9.501], [2.562, 3.579, 9.503], [5.108, 0.116, 9.52], [2.554, 0.117, 9.521], [1.285, 4.401, 9.582], [3.839, 4.399, 9.586], [3.832, 0.956, 9.578], [1.276, 0.957, 9.573], [3.836, 2.484, 11.066], [1.281, 2.484, 11.065], [3.832, 10.679, 11.257], [1.277, 10.68, 11.256], [3.834, 7.866, 11.296], [1.279, 7.866, 11.296], [1.279, 5.163, 11.365], [3.834, 5.163, 11.366], [2.557, 9.27, 12.5], [5.112, 9.27, 12.5], [2.556, 1.186, 12.501], [5.111, 1.186, 12.501], [2.558, 3.77, 12.517], [0.003, 3.77, 12.517], [2.558, 6.535, 12.596], [0.003, 6.535, 12.596], [2.552, 9.254, 14.868], [2.552, 6.546, 14.923], [2.552, 3.814, 14.884], [2.552, 1.128, 14.869], [5.107, 9.254, 14.868], [5.107, 6.546, 14.923], [5.107, 3.814, 14.884], [5.106, 1.128, 14.869], [1.275, 7.907, 16.309], [1.275, 5.178, 16.304], [1.275, 2.47, 16.292], [1.274, 10.61, 16.283], [3.83, 7.907, 16.309], [3.83, 5.178, 16.304], [3.83, 2.47, 16.292], [3.829, 10.61, 16.283], [2.553, 9.264, 17.69], [2.554, 6.545, 17.691], [2.553, 3.824, 17.69], [2.553, 1.118, 17.684], [-0.002, 9.264, 17.69], [-0.001, 6.545, 17.691], [-0.002, 3.824, 17.69], [-0.002, 1.118, 17.684], [2.551, 9.238, 20.025], [2.551, 6.542, 20.026], [2.551, 3.818, 20.023], [2.551, 1.1, 20.018], [5.106, 9.238, 20.025], [5.106, 6.542, 20.026], [5.106, 3.818, 20.023], [5.106, 1.1, 20.018], [1.274, 7.891, 21.43], [1.274, 5.185, 21.406], [1.274, 2.455, 21.409], [1.274, 10.59, 21.42], [3.829, 7.891, 21.43], [3.829, 5.185, 21.406], [3.829, 2.455, 21.409], [3.829, 10.59, 21.42], [2.552, 9.25, 22.842], [2.552, 6.536, 22.841], [2.552, 3.824, 22.79], [2.552, 1.095, 22.825], [-0.003, 9.25, 22.842], [-0.003, 6.536, 22.841], [-0.003, 3.824, 22.79], [-0.002, 1.095, 22.825]]}, "structure_relaxed_in_r2scan": {"lattice_angstrom": [[5.11, 0.0, 0.0], [0.0, 10.84, 0.0], [1.293, -0.905, 37.861]], "species": ["Si", "Si", "Si", "Si", "Si", "Si", "Si", "Si", "Fe", "Fe", "Fe", "Fe", "Fe", "Fe", "Fe", "Fe", "N", "N", "N", "N", "B", "B", "B", "B", "B", "B", "N", "N", "N", "N", "B", "B", "N", "N", "B", "B", "N", "B", "B", "N", "B", "B", "N", "N", "N", "N", "B", "B", "N", "B", "N", "B", "B", "B", "B", "N", "N", "B", "N", "N", "B", "B", "N", "N", "B", "B", "B", "N", "N", "B", "N", "N", "B", "B", "N", "N", "N", "N", "N", "N", "N", "N", "B", "B", "B", "B", "B", "B", "N", "N", "N", "N", "N", "N", "B", "B", "B", "B", "B", "B", "N", "N", "N", "N", "N", "N", "B", "B", "B", "B", "B", "B", "N", "N", "N", "N", "N", "N", "B", "B", "B", "B", "B", "B", "N", "N", "N", "N", "N", "N", "B", "B", "B", "B", "B", "B", "N", "N", "N", "N", "N", "N", "B", "B", "B", "B", "B", "B", "N", "N", "N", "N", "B", "N", "N", "B", "B", "B", "B", "B", "N", "N", "N", "B", "N", "B", "N", "N", "B", "B", "B", "B", "B", "B", "B", "B", "N", "N", "N", "N", "N", "B", "B", "N", "N", "N", "B", "B", "B", "N", "N", "B", "B", "B", "N", "N", "N", "N", "B", "B", "B", "B", "B", "B", "N", "N", "N", "N", "Fe", "Fe", "Fe", "Fe", "Fe", "Fe", "Fe", "Fe", "Si", "Si", "Si", "Si", "Si", "Si", "Si", "Si", "Si", "Si", "Si", "Si", "Si", "Si", "Si", "Si", "Fe", "Fe", "Fe", "Fe", "Fe", "Fe", "Fe", "Fe", "Si", "Si", "Si", "Si", "Si", "Si", "Si", "Si", "Si", "Si", "Si", "Si", "Si", "Si", "Si", "Si", "Fe", "Fe", "Fe", "Fe", "Fe", "Fe", "Fe", "Fe", "Si", "Si", "Si", "Si", "Si", "Si", "Si", "Si"], "cartesian_positions_angstrom": [[1.278, 4.705, -12.721], [3.833, 4.705, -12.721], [3.833, 2.008, -12.557], [1.278, 2.008, -12.557], [1.278, 10.19, -12.519], [3.833, 10.19, -12.519], [3.833, 7.41, -12.525], [1.278, 7.41, -12.525], [2.556, 3.438, -11.342], [0.001, 3.439, -11.342], [2.556, 5.916, -11.32], [0.001, 5.916, -11.318], [2.556, 8.8, -11.282], [0.001, 8.8, -11.282], [2.556, 0.727, -11.158], [0.001, 0.728, -11.158], [2.557, 9.987, -9.602], [2.555, 2.601, -9.581], [0.0, 9.99, -9.604], [0.002, 2.602, -9.582], [3.835, 9.17, -9.531], [1.278, 9.171, -9.528], [3.835, 1.782, -9.521], [1.278, 1.78, -9.521], [3.832, 5.54, -9.47], [1.28, 5.537, -9.472], [2.555, 6.312, -9.464], [0.003, 6.309, -9.459], [3.831, 4.476, -8.346], [1.277, 4.475, -8.347], [2.554, 3.592, -8.339], [-0.001, 3.591, -8.339], [3.832, 8.178, -8.322], [1.276, 8.174, -8.322], [-0.001, 7.288, -8.321], [2.554, 7.289, -8.327], [3.832, 0.884, -8.26], [2.554, 0.01, -8.276], [-0.002, 0.01, -8.277], [1.275, 0.88, -8.263], [1.276, 5.422, -7.037], [3.831, 5.43, -7.039], [0.001, 6.336, -7.03], [2.55, 6.337, -7.036], [0.002, 2.707, -7.024], [2.558, 2.708, -7.026], [3.833, 9.043, -7.014], [1.277, 9.039, -7.016], [2.554, 9.934, -7.01], [3.834, 1.812, -7.004], [0.001, 9.936, -7.01], [1.28, 1.812, -7.008], [0.002, 3.618, -5.756], [2.563, 3.619, -5.757], [-0.002, 7.221, -5.749], [1.282, 4.516, -5.756], [3.838, 4.524, -5.758], [2.557, 7.22, -5.751], [1.278, 8.119, -5.75], [3.832, 8.124, -5.75], [2.553, 0.002, -5.741], [0.0, 0.005, -5.74], [1.278, 0.907, -5.74], [3.831, 0.903, -5.738], [3.836, 5.42, -4.472], [1.278, 9.026, -4.475], [1.277, 5.418, -4.474], [0.002, 6.322, -4.47], [-0.0, 2.714, -4.471], [3.834, 9.028, -4.473], [2.556, 6.32, -4.47], [2.557, 2.715, -4.471], [1.279, 1.807, -4.471], [3.833, 1.805, -4.471], [2.556, 9.934, -4.467], [0.002, 9.936, -4.468], [3.832, 4.517, -3.194], [3.832, 8.13, -3.194], [3.832, 0.903, -3.194], [1.278, 4.517, -3.194], [1.278, 8.13, -3.194], [1.278, 0.903, -3.194], [0.0, 7.227, -3.194], [0.0, 0.0, -3.194], [0.0, 3.613, -3.194], [2.555, 7.227, -3.194], [2.555, 0.0, -3.194], [2.555, 3.613, -3.194], [0.0, 6.323, -1.916], [0.0, 9.936, -1.916], [0.0, 2.71, -1.916], [2.555, 6.323, -1.916], [2.555, 9.936, -1.916], [2.555, 2.71, -1.916], [1.278, 9.033, -1.916], [1.278, 1.807, -1.916], [1.278, 5.42, -1.916], [3.832, 9.033, -1.916], [3.832, 1.807, -1.916], [3.832, 5.42, -1.916], [1.278, 8.13, -0.639], [1.278, 0.903, -0.639], [1.278, 4.517, -0.639], [3.832, 8.13, -0.639], [3.832, 0.903, -0.639], [3.832, 4.517, -0.639], [2.555, 0.0, -0.639], [2.555, 3.613, -0.639], [2.555, 7.227, -0.639], [5.11, 0.0, -0.639], [5.11, 3.613, -0.639], [5.11, 7.227, -0.639], [2.555, 9.936, 0.639], [2.555, 2.71, 0.639], [2.555, 6.323, 0.639], [0.0, 9.936, 0.639], [0.0, 2.71, 0.639], [0.0, 6.323, 0.639], [3.832, 1.807, 0.639], [3.832, 5.42, 0.639], [3.832, 9.033, 0.639], [1.278, 1.807, 0.639], [1.278, 5.42, 0.639], [1.278, 9.033, 0.639], [3.832, 0.903, 1.916], [3.832, 4.517, 1.916], [3.832, 8.13, 1.916], [1.278, 0.903, 1.916], [1.278, 4.517, 1.916], [1.278, 8.13, 1.916], [0.0, 3.613, 1.916], [0.0, 7.227, 1.916], [0.0, 0.0, 1.916], [2.555, 3.613, 1.916], [2.555, 7.227, 1.916], [2.555, 0.0, 1.916], [0.0, 2.71, 3.194], [0.0, 6.323, 3.194], [0.0, 9.936, 3.194], [2.555, 2.71, 3.194], [2.555, 6.323, 3.194], [2.555, 9.936, 3.194], [1.278, 5.42, 3.194], [1.278, 9.033, 3.194], [1.278, 1.807, 3.194], [3.832, 5.42, 3.194], [3.832, 9.033, 3.194], [3.832, 1.807, 3.194], [3.828, 0.902, 4.466], [1.274, 0.902, 4.464], [1.271, 4.518, 4.469], [1.276, 8.129, 4.466], [-0.004, -0.0, 4.467], [3.828, 4.522, 4.466], [3.831, 8.126, 4.47], [2.551, 3.618, 4.462], [5.103, 3.616, 4.466], [2.551, 7.227, 4.474], [2.551, -0.002, 4.468], [5.111, 7.23, 4.469], [5.106, 2.713, 5.731], [2.55, 2.716, 5.73], [5.109, 9.934, 5.744], [1.274, 1.809, 5.735], [2.55, 9.935, 5.745], [3.829, 1.812, 5.734], [2.552, 6.319, 5.753], [5.112, 6.324, 5.75], [1.276, 9.025, 5.748], [3.829, 9.03, 5.748], [1.277, 5.418, 5.754], [3.833, 5.42, 5.755], [2.558, 3.616, 7.007], [5.106, 3.616, 7.006], [2.557, 0.014, 7.013], [5.11, 0.014, 7.011], [1.278, 0.907, 7.009], [3.834, 0.913, 7.01], [3.83, 4.52, 7.029], [1.278, 4.515, 7.028], [3.832, 8.144, 7.032], [5.109, 7.225, 7.038], [2.556, 7.225, 7.036], [1.277, 8.139, 7.032], [5.116, 2.685, 8.265], [2.56, 2.685, 8.264], [3.837, 1.819, 8.282], [1.283, 1.819, 8.276], [3.83, 9.096, 8.325], [5.107, 9.983, 8.315], [2.554, 9.984, 8.318], [1.276, 9.096, 8.32], [3.835, 5.4, 8.338], [1.278, 5.399, 8.343], [5.111, 6.278, 8.35], [2.556, 6.279, 8.351], [3.834, 8.125, 9.466], [1.279, 8.119, 9.458], [5.11, 7.348, 9.469], [2.559, 7.349, 9.47], [0.002, 3.588, 9.52], [2.557, 3.587, 9.52], [5.115, 0.134, 9.527], [2.557, 0.135, 9.528], [1.28, 4.409, 9.583], [3.834, 4.412, 9.579], [3.837, 0.952, 9.604], [1.281, 0.958, 9.602], [3.835, 2.533, 11.153], [1.28, 2.533, 11.154], [3.836, 10.604, 11.28], [1.28, 10.604, 11.28], [3.835, 7.722, 11.318], [1.28, 7.723, 11.316], [1.28, 5.246, 11.34], [3.835, 5.247, 11.339], [2.557, 9.215, 12.522], [5.113, 9.215, 12.522], [2.558, 1.156, 12.514], [5.112, 1.156, 12.514], [2.557, 3.814, 12.549], [0.002, 3.814, 12.549], [2.556, 6.513, 12.717], [0.003, 6.512, 12.717], [2.554, 9.218, 14.896], [2.554, 6.523, 15.001], [2.554, 3.812, 14.919], [2.554, 1.111, 14.891], [5.109, 9.218, 14.897], [5.109, 6.523, 15.001], [5.109, 3.812, 14.919], [5.109, 1.111, 14.891], [1.277, 7.889, 16.379], [1.277, 5.154, 16.375], [1.277, 2.449, 16.342], [1.277, 10.59, 16.323], [3.832, 7.889, 16.379], [3.832, 5.154, 16.375], [3.832, 2.449, 16.342], [3.832, 10.59, 16.323], [2.554, 9.249, 17.754], [2.554, 6.525, 17.77], [2.554, 3.795, 17.752], [2.554, 1.094, 17.734], [-0.001, 9.249, 17.754], [-0.001, 6.525, 17.77], [-0.001, 3.795, 17.752], [-0.001, 1.094, 17.735], [2.558, 9.233, 20.11], [2.558, 6.547, 20.106], [2.558, 3.815, 20.083], [2.558, 1.088, 20.086], [5.113, 9.233, 20.11], [5.113, 6.547, 20.106], [5.113, 3.815, 20.083], [5.113, 1.088, 20.086], [1.281, 7.89, 21.529], [1.281, 5.182, 21.474], [1.281, 2.446, 21.471], [1.281, 10.586, 21.502], [3.836, 7.889, 21.529], [3.836, 5.182, 21.474], [3.836, 2.446, 21.471], [3.836, 10.586, 21.502], [2.559, 9.249, 22.958], [2.559, 6.515, 22.955], [2.559, 3.814, 22.849], [2.559, 1.105, 22.929], [0.004, 9.249, 22.958], [0.004, 6.515, 22.955], [0.004, 3.814, 22.849], [0.004, 1.105, 22.929]]}}, {"contact_face": "(100)", "contact_strains_percent": [4.6, -3.3], "area_angstrom2": 55.4, "formula": "B90Fe26N90Si40", "electron_barrier_eV": 2.91, "hole_barrier_eV": 2.87, "interface_energy_J_per_m2": 4.61, "rough_electron_barriers_at_the_semiconductors_upper_and_lower_faces_from_the_field_in_its_middle_eV": [3.06, 2.77], "k_mesh": [4, 4, 1], "largest_force_eV_per_angstrom": 0.32, "relaxation_settled": true, "thickest_mixed_layer_angstrom": 0.0, "contact_atoms": 66, "contact_atoms_over_3.6_angstrom_from_the_semiconductors": 40, "structure_from_the_learned_potential": {"lattice_angstrom": [[0.0, 7.227, 0.0], [-7.665, 0.0, 0.0], [1.876, 0.439, 34.561]], "species": ["Fe", "Fe", "Fe", "Fe", "Si", "Si", "Si", "Si", "Si", "Si", "Si", "Si", "Fe", "Fe", "Fe", "Fe", "Fe", "N", "N", "N", "N", "N", "N", "B", "B", "B", "B", "B", "B", "B", "B", "N", "N", "N", "N", "N", "B", "B", "B", "N", "B", "N", "N", "B", "N", "B", "N", "N", "N", "B", "B", "B", "B", "B", "B", "B", "B", "B", "N", "N", "N", "N", "N", "B", "N", "N", "B", "N", "B", "B", "B", "N", "N", "B", "B", "N", "N", "N", "N", "N", "N", "N", "N", "B", "B", "B", "B", "B", "B", "N", "N", "N", "N", "N", "N", "B", "B", "B", "B", "B", "B", "N", "N", "N", "N", "N", "N", "B", "B", "B", "B", "B", "B", "N", "N", "N", "N", "N", "N", "B", "B", "B", "B", "B", "B", "N", "N", "N", "N", "N", "N", "B", "B", "B", "B", "B", "B", "N", "N", "N", "N", "N", "N", "B", "B", "B", "B", "B", "B", "N", "B", "N", "B", "N", "B", "N", "B", "N", "B", "B", "N", "B", "B", "N", "N", "B", "N", "N", "B", "B", "B", "N", "N", "N", "B", "N", "N", "B", "B", "B", "N", "B", "N", "N", "B", "B", "B", "B", "B", "N", "N", "B", "N", "B", "N", "N", "N", "Fe", "Fe", "Fe", "Fe", "Fe", "Si", "Si", "Si", "Si", "Si", "Si", "Si", "Si", "Fe", "Fe", "Fe", "Fe", "Si", "Si", "Si", "Si", "Si", "Si", "Si", "Si", "Fe", "Fe", "Fe", "Fe", "Si", "Si", "Si", "Si", "Si", "Si", "Si", "Si", "Fe", "Fe", "Fe", "Fe", "Si", "Si", "Si", "Si", "Si", "Si", "Si", "Si"], "cartesian_positions_angstrom": [[-5.078, -0.024, -14.004], [-7.09, 5.455, -13.998], [-3.07, 1.71, -13.99], [-1.266, 3.601, -13.95], [-1.127, 1.658, -12.588], [-5.205, 5.37, -12.584], [-4.971, 1.767, -12.565], [-7.01, 0.138, -12.567], [-3.173, 3.658, -12.541], [-1.385, 5.458, -12.48], [-7.006, 3.619, -12.48], [-3.117, 7.091, -12.467], [-5.072, 3.547, -11.354], [-3.012, 1.81, -11.33], [-7.167, 5.566, -11.322], [-5.087, 7.145, -11.314], [-1.203, 3.489, -11.208], [-0.054, 2.648, -9.592], [-2.529, 2.662, -9.579], [-2.524, 6.234, -9.55], [-5.149, 2.702, -9.541], [-5.07, 6.318, -9.526], [-7.643, 6.249, -9.525], [-1.246, 5.478, -9.516], [-3.878, 1.858, -9.509], [-6.358, 5.496, -9.446], [-6.419, 1.982, -9.377], [-1.294, 1.905, -9.378], [-3.792, 5.599, -9.347], [-7.659, -0.015, -8.341], [-2.553, -0.027, -8.33], [-1.282, 0.862, -8.324], [-6.393, 0.897, -8.327], [-3.827, 4.493, -8.32], [-1.276, 4.478, -8.314], [-3.828, 0.89, -8.308], [-2.558, 3.612, -8.311], [-0.004, 3.614, -8.288], [-5.098, 0.021, -8.287], [-6.379, 4.489, -8.284], [-5.113, 3.618, -8.279], [-2.556, 2.703, -7.031], [-7.666, 6.318, -7.026], [-1.276, 5.414, -7.01], [-7.664, 2.7, -7.014], [-3.826, 1.796, -7.005], [-2.554, 6.318, -7.012], [-5.11, 6.327, -7.017], [-5.108, 2.701, -7.01], [-1.279, 1.802, -6.994], [-6.388, 5.418, -6.989], [-6.388, 1.809, -6.986], [-3.831, 5.427, -6.987], [-7.666, -0.008, -5.744], [-2.556, 3.61, -5.741], [-5.108, -0.007, -5.736], [-5.112, 3.606, -5.732], [0.002, 3.612, -5.732], [-3.833, 0.894, -5.738], [-1.277, 0.897, -5.742], [-3.838, 4.508, -5.745], [-6.387, 0.892, -5.741], [-6.386, 4.51, -5.73], [-2.553, -0.002, -5.735], [-1.277, 4.508, -5.744], [-5.115, 6.315, -4.47], [-3.833, 1.804, -4.461], [0.0, 6.312, -4.473], [-1.28, 1.806, -4.46], [-6.388, 5.412, -4.454], [-6.394, 1.804, -4.46], [-0.005, 2.705, -4.47], [-2.557, 2.705, -4.472], [-1.282, 5.417, -4.462], [-3.837, 5.413, -4.462], [-5.115, 2.701, -4.47], [-2.563, 6.315, -4.471], [-1.278, 4.517, -3.194], [-1.278, 0.903, -3.194], [-6.387, 4.517, -3.194], [-6.387, 0.903, -3.194], [-3.832, 4.517, -3.194], [-3.832, 0.903, -3.194], [0.0, 0.0, -3.194], [0.0, 3.613, -3.194], [-5.11, 0.0, -3.194], [-5.11, 3.613, -3.194], [-2.555, 0.0, -3.194], [-2.555, 3.613, -3.194], [0.0, 6.323, -1.916], [0.0, 2.71, -1.916], [-5.11, 6.323, -1.916], [-5.11, 2.71, -1.916], [-2.555, 6.323, -1.916], [-2.555, 2.71, -1.916], [-6.387, 1.807, -1.916], [-6.387, 5.42, -1.916], [-3.832, 1.807, -1.916], [-3.832, 5.42, -1.916], [-1.278, 1.807, -1.916], [-1.278, 5.42, -1.916], [-6.387, 0.903, -0.639], [-6.387, 4.517, -0.639], [-3.832, 0.903, -0.639], [-3.832, 4.517, -0.639], [-1.278, 0.903, -0.639], [-1.278, 4.517, -0.639], [-5.11, 3.613, -0.639], [-5.11, 7.227, -0.639], [-2.555, 3.613, -0.639], [-2.555, 7.227, -0.639], [0.0, 3.613, -0.639], [0.0, 7.227, -0.639], [-5.11, 2.71, 0.639], [-5.11, 6.323, 0.639], [-2.555, 2.71, 0.639], [-2.555, 6.323, 0.639], [-7.665, 2.71, 0.639], [-7.665, 6.323, 0.639], [-3.832, 5.42, 0.639], [-3.832, 1.807, 0.639], [-1.278, 5.42, 0.639], [-1.278, 1.807, 0.639], [-6.387, 5.42, 0.639], [-6.387, 1.807, 0.639], [-3.832, 4.517, 1.916], [-3.832, 0.903, 1.916], [-1.278, 4.517, 1.916], [-1.278, 0.903, 1.916], [-6.387, 4.517, 1.916], [-6.387, 0.903, 1.916], [-2.555, 0.0, 1.916], [-2.555, 3.613, 1.916], [0.0, 0.0, 1.916], [0.0, 3.613, 1.916], [-5.11, 0.0, 1.916], [-5.11, 3.613, 1.916], [-2.555, 6.323, 3.194], [-2.555, 2.71, 3.194], [0.0, 6.323, 3.194], [0.0, 2.71, 3.194], [-5.11, 6.323, 3.194], [-5.11, 2.71, 3.194], [-1.278, 1.807, 3.194], [-1.278, 5.42, 3.194], [-6.387, 1.807, 3.194], [-6.387, 5.42, 3.194], [-3.832, 1.807, 3.194], [-3.832, 5.42, 3.194], [-1.276, 0.901, 4.464], [-2.555, 0.002, 4.462], [-3.831, 0.904, 4.474], [-7.657, 0.001, 4.467], [-3.829, 4.514, 4.473], [-2.554, 3.608, 4.477], [-6.389, 4.516, 4.473], [-5.107, 0.003, 4.465], [-1.277, 4.514, 4.478], [0.003, 3.613, 4.47], [-5.109, 3.616, 4.465], [-6.384, 0.907, 4.477], [-1.279, 1.802, 5.716], [-1.263, 5.423, 5.731], [0.013, 6.32, 5.741], [-2.544, 6.318, 5.744], [-3.823, 5.415, 5.732], [-5.105, 6.318, 5.741], [-2.553, 2.707, 5.761], [-3.832, 1.805, 5.743], [-6.391, 1.81, 5.741], [-6.381, 5.412, 5.741], [-5.11, 2.712, 5.751], [-0.011, 2.713, 5.76], [-1.264, 0.871, 7.0], [-2.557, 0.011, 7.009], [-3.822, 0.876, 7.024], [-6.383, 4.488, 7.037], [0.015, -0.001, 7.038], [0.002, 3.639, 7.044], [-5.114, 0.018, 7.034], [-6.39, 0.895, 7.05], [-5.094, 3.632, 7.05], [-3.815, 4.502, 7.058], [-1.279, 4.525, 7.07], [-2.539, 3.627, 7.074], [-1.267, 1.896, 8.068], [-1.269, 5.635, 8.113], [-3.848, 5.555, 8.154], [-6.349, 1.925, 8.174], [-5.128, 6.27, 8.203], [-5.068, 2.643, 8.216], [-6.412, 5.486, 8.254], [-0.007, 6.3, 8.257], [-3.789, 1.845, 8.258], [-2.504, 2.654, 8.284], [-2.575, 6.332, 8.322], [0.017, 2.684, 8.34], [-3.107, 0.285, 9.958], [-7.165, 4.006, 9.988], [-1.364, 2.38, 9.985], [-5.091, 5.82, 10.032], [-5.172, 2.216, 10.046], [-1.209, 0.355, 11.096], [-7.103, 5.955, 11.184], [-3.237, 2.226, 11.213], [-5.041, 0.411, 11.248], [-5.21, 4.003, 11.262], [-7.046, 2.159, 11.259], [-1.372, 4.207, 11.267], [-3.166, 5.702, 11.266], [-1.264, 2.208, 12.64], [-7.13, 4.109, 12.678], [-3.132, 0.368, 12.672], [-5.136, 5.836, 12.682], [-1.372, 4.136, 13.965], [-3.259, 2.332, 13.907], [-7.094, 5.971, 13.965], [-5.158, 0.541, 13.926], [-3.156, 5.718, 13.963], [-5.081, 3.906, 13.931], [-1.215, 0.308, 13.947], [-6.975, 2.121, 13.918], [-1.29, 2.224, 15.292], [-3.22, 0.435, 15.298], [-7.028, 4.013, 15.303], [-5.126, 5.834, 15.299], [-1.345, 4.147, 16.626], [-3.261, 2.341, 16.622], [-7.092, 5.947, 16.625], [-5.176, 0.526, 16.62], [-3.152, 5.728, 16.623], [-5.067, 3.914, 16.627], [-1.234, 0.308, 16.62], [-6.984, 2.108, 16.622], [-1.304, 2.238, 17.941], [-3.206, 0.416, 17.939], [-7.046, 4.032, 17.955], [-5.112, 5.817, 17.939], [-1.352, 4.13, 19.331], [-3.241, 2.347, 19.319], [-7.12, 5.951, 19.292], [-5.171, 0.539, 19.28], [-3.17, 5.713, 19.317], [-5.065, 3.927, 19.343], [-1.238, 0.288, 19.289], [-6.955, 2.117, 19.279]]}, "structure_relaxed_in_r2scan": {"lattice_angstrom": [[0.0, 7.227, 0.0], [-7.665, 0.0, 0.0], [1.826, 0.519, 34.614]], "species": ["Fe", "Fe", "Fe", "Fe", "Si", "Si", "Si", "Si", "Si", "Si", "Si", "Si", "Fe", "Fe", "Fe", "Fe", "Fe", "N", "N", "N", "N", "N", "N", "B", "B", "B", "B", "B", "B", "B", "B", "N", "N", "N", "N", "N", "B", "B", "B", "N", "B", "N", "N", "B", "N", "B", "N", "N", "N", "B", "B", "B", "B", "B", "B", "B", "B", "B", "N", "N", "N", "N", "N", "B", "N", "N", "B", "N", "B", "B", "B", "N", "N", "B", "B", "N", "N", "N", "N", "N", "N", "N", "N", "B", "B", "B", "B", "B", "B", "N", "N", "N", "N", "N", "N", "B", "B", "B", "B", "B", "B", "N", "N", "N", "N", "N", "N", "B", "B", "B", "B", "B", "B", "N", "N", "N", "N", "N", "N", "B", "B", "B", "B", "B", "B", "N", "N", "N", "N", "N", "N", "B", "B", "B", "B", "B", "B", "N", "N", "N", "N", "N", "N", "B", "B", "B", "B", "B", "B", "N", "B", "N", "B", "N", "B", "N", "B", "N", "B", "B", "N", "B", "B", "N", "N", "B", "N", "N", "B", "B", "B", "N", "N", "N", "B", "N", "N", "B", "B", "B", "N", "B", "N", "N", "B", "B", "B", "B", "B", "N", "N", "B", "N", "B", "N", "N", "N", "Fe", "Fe", "Fe", "Fe", "Fe", "Si", "Si", "Si", "Si", "Si", "Si", "Si", "Si", "Fe", "Fe", "Fe", "Fe", "Si", "Si", "Si", "Si", "Si", "Si", "Si", "Si", "Fe", "Fe", "Fe", "Fe", "Si", "Si", "Si", "Si", "Si", "Si", "Si", "Si", "Fe", "Fe", "Fe", "Fe", "Si", "Si", "Si", "Si", "Si", "Si", "Si", "Si"], "cartesian_positions_angstrom": [[-5.043, -0.008, -13.988], [-7.054, 5.472, -13.983], [-3.033, 1.723, -13.969], [-1.26, 3.64, -13.931], [-1.077, 1.691, -12.636], [-5.175, 5.383, -12.606], [-4.938, 1.775, -12.547], [-6.988, 0.15, -12.578], [-3.146, 3.672, -12.594], [-1.357, 5.487, -12.456], [-6.982, 3.649, -12.474], [-3.125, 7.118, -12.458], [-5.011, 3.588, -11.362], [-2.955, 1.865, -11.318], [-7.13, 5.585, -11.333], [-5.078, 7.149, -11.315], [-1.185, 3.479, -11.198], [-0.049, 2.656, -9.587], [-2.526, 2.664, -9.572], [-2.53, 6.252, -9.558], [-5.151, 2.698, -9.55], [-5.077, 6.324, -9.509], [-7.637, 6.264, -9.526], [-1.242, 5.486, -9.538], [-3.888, 1.857, -9.524], [-6.359, 5.494, -9.462], [-6.415, 1.988, -9.382], [-1.289, 1.896, -9.405], [-3.798, 5.605, -9.37], [-7.654, -0.001, -8.356], [-2.554, -0.012, -8.351], [-1.277, 0.87, -8.325], [-6.395, 0.918, -8.319], [-3.836, 4.501, -8.328], [-1.271, 4.485, -8.318], [-3.839, 0.904, -8.311], [-2.558, 3.627, -8.326], [-0.006, 3.623, -8.307], [-5.104, 0.027, -8.301], [-6.383, 4.494, -8.288], [-5.122, 3.62, -8.299], [-2.557, 2.712, -7.033], [-7.669, 6.324, -7.028], [-1.279, 5.415, -7.028], [-7.672, 2.707, -7.016], [-3.826, 1.803, -7.02], [-2.554, 6.322, -7.017], [-5.11, 6.327, -7.013], [-5.107, 2.705, -7.01], [-1.284, 1.803, -7.008], [-6.394, 5.422, -7.01], [-6.394, 1.82, -6.995], [-3.828, 5.429, -7.003], [-7.666, -0.005, -5.751], [-2.555, 3.614, -5.748], [-5.11, -0.006, -5.74], [-5.114, 3.607, -5.739], [-0.0, 3.615, -5.739], [-3.836, 0.9, -5.745], [-1.282, 0.894, -5.748], [-3.839, 4.511, -5.746], [-6.387, 0.899, -5.745], [-6.386, 4.515, -5.737], [-2.561, -0.005, -5.746], [-1.277, 4.514, -5.744], [-5.108, 6.321, -4.465], [-3.834, 1.804, -4.47], [-0.002, 6.326, -4.468], [-1.275, 1.805, -4.47], [-6.39, 5.424, -4.465], [-6.385, 1.806, -4.466], [0.002, 2.707, -4.468], [-2.555, 2.706, -4.472], [-1.277, 5.422, -4.468], [-3.829, 5.421, -4.468], [-5.109, 2.709, -4.466], [-2.553, 6.323, -4.466], [-1.278, 4.517, -3.194], [-1.278, 0.903, -3.194], [-6.387, 4.517, -3.194], [-6.387, 0.903, -3.194], [-3.832, 4.517, -3.194], [-3.832, 0.903, -3.194], [0.0, 0.0, -3.194], [0.0, 3.613, -3.194], [-5.11, 0.0, -3.194], [-5.11, 3.613, -3.194], [-2.555, 0.0, -3.194], [-2.555, 3.613, -3.194], [0.0, 6.323, -1.916], [0.0, 2.71, -1.916], [-5.11, 6.323, -1.916], [-5.11, 2.71, -1.916], [-2.555, 6.323, -1.916], [-2.555, 2.71, -1.916], [-6.387, 1.807, -1.916], [-6.387, 5.42, -1.916], [-3.832, 1.807, -1.916], [-3.832, 5.42, -1.916], [-1.278, 1.807, -1.916], [-1.278, 5.42, -1.916], [-6.387, 0.903, -0.639], [-6.387, 4.517, -0.639], [-3.832, 0.903, -0.639], [-3.832, 4.517, -0.639], [-1.278, 0.903, -0.639], [-1.278, 4.517, -0.639], [-5.11, 3.613, -0.639], [-5.11, 7.227, -0.639], [-2.555, 3.613, -0.639], [-2.555, 7.227, -0.639], [0.0, 3.613, -0.639], [0.0, 7.227, -0.639], [-5.11, 2.71, 0.639], [-5.11, 6.323, 0.639], [-2.555, 2.71, 0.639], [-2.555, 6.323, 0.639], [-7.665, 2.71, 0.639], [-7.665, 6.323, 0.639], [-3.832, 5.42, 0.639], [-3.832, 1.807, 0.639], [-1.278, 5.42, 0.639], [-1.278, 1.807, 0.639], [-6.387, 5.42, 0.639], [-6.387, 1.807, 0.639], [-3.832, 4.517, 1.916], [-3.832, 0.903, 1.916], [-1.278, 4.517, 1.916], [-1.278, 0.903, 1.916], [-6.387, 4.517, 1.916], [-6.387, 0.903, 1.916], [-2.555, 0.0, 1.916], [-2.555, 3.613, 1.916], [0.0, 0.0, 1.916], [0.0, 3.613, 1.916], [-5.11, 0.0, 1.916], [-5.11, 3.613, 1.916], [-2.555, 6.323, 3.194], [-2.555, 2.71, 3.194], [0.0, 6.323, 3.194], [0.0, 2.71, 3.194], [-5.11, 6.323, 3.194], [-5.11, 2.71, 3.194], [-1.278, 1.807, 3.194], [-1.278, 5.42, 3.194], [-6.387, 1.807, 3.194], [-6.387, 5.42, 3.194], [-3.832, 1.807, 3.194], [-3.832, 5.42, 3.194], [-1.274, 0.907, 4.466], [-2.552, 0.006, 4.464], [-3.833, 0.898, 4.466], [-7.664, -0.002, 4.471], [-3.835, 4.511, 4.469], [-2.556, 3.611, 4.474], [-6.388, 4.511, 4.47], [-5.115, 0.002, 4.472], [-1.276, 4.514, 4.473], [0.001, 3.61, 4.478], [-5.114, 3.61, 4.47], [-6.393, 0.904, 4.476], [-1.286, 1.81, 5.729], [-1.273, 5.436, 5.724], [0.004, 6.325, 5.737], [-2.553, 6.33, 5.736], [-3.831, 5.432, 5.719], [-5.109, 6.325, 5.742], [-2.557, 2.716, 5.751], [-3.841, 1.817, 5.74], [-6.391, 1.817, 5.752], [-6.388, 5.422, 5.742], [-5.116, 2.718, 5.745], [-0.017, 2.709, 5.762], [-1.279, 0.886, 7.012], [-2.572, 0.025, 7.012], [-3.832, 0.894, 7.017], [-6.403, 4.5, 7.032], [-0.002, 0.001, 7.058], [-0.011, 3.639, 7.049], [-5.118, 0.024, 7.041], [-6.396, 0.898, 7.069], [-5.116, 3.634, 7.053], [-3.826, 4.513, 7.037], [-1.288, 4.536, 7.049], [-2.545, 3.637, 7.068], [-1.306, 1.878, 8.114], [-1.296, 5.63, 8.113], [-3.85, 5.568, 8.095], [-6.361, 1.925, 8.223], [-5.134, 6.248, 8.22], [-5.078, 2.668, 8.217], [-6.434, 5.485, 8.25], [-0.038, 6.29, 8.266], [-3.812, 1.847, 8.267], [-2.529, 2.677, 8.262], [-2.603, 6.334, 8.293], [-0.001, 2.709, 8.331], [-3.101, 0.348, 10.006], [-7.237, 4.038, 10.018], [-1.338, 2.491, 9.976], [-5.14, 5.958, 10.085], [-5.223, 2.313, 10.076], [-1.207, 0.45, 11.111], [-7.096, 6.016, 11.214], [-3.241, 2.293, 11.204], [-5.021, 0.53, 11.301], [-5.226, 4.116, 11.274], [-7.049, 2.249, 11.334], [-1.442, 4.272, 11.351], [-3.21, 5.802, 11.33], [-1.282, 2.297, 12.663], [-7.162, 4.209, 12.704], [-3.161, 0.475, 12.711], [-5.165, 5.937, 12.728], [-1.402, 4.229, 13.99], [-3.285, 2.422, 13.941], [-7.115, 6.073, 13.997], [-5.178, 0.639, 13.97], [-3.178, 5.816, 13.994], [-5.114, 4.007, 13.966], [-1.252, 0.395, 13.979], [-6.999, 2.229, 13.964], [-1.308, 2.318, 15.331], [-3.241, 0.531, 15.354], [-7.055, 4.121, 15.352], [-5.142, 5.929, 15.347], [-1.365, 4.243, 16.666], [-3.283, 2.436, 16.665], [-7.115, 6.05, 16.67], [-5.2, 0.624, 16.666], [-3.176, 5.829, 16.668], [-5.095, 4.015, 16.672], [-1.263, 0.403, 16.664], [-7.014, 2.208, 16.666], [-1.323, 2.332, 17.996], [-3.231, 0.519, 18.004], [-7.07, 4.135, 18.018], [-5.138, 5.923, 17.993], [-1.384, 4.218, 19.37], [-3.263, 2.442, 19.376], [-7.13, 6.058, 19.347], [-5.198, 0.64, 19.337], [-3.202, 5.812, 19.36], [-5.092, 4.037, 19.396], [-1.264, 0.383, 19.344], [-6.978, 2.221, 19.335]]}}], "notes_on_the_results": {"notes": ["the search could add or remove atoms at the chemical potentials given, as if from a reservoir, and the interface energy includes what that gained; had the two crystals been their only source, with pure elements left over, the same cells would give 4.58 J/m², or less if those elements reacted in turn"]}, "run_times": ["structure search with the learned potential PET-MAD, 6 runs (202 to 272 atoms): 1,200 to 1,825 s each on 16 vCPUs (AMD EPYC).", "r²SCAN relaxation in our DFT code, 4 runs (246 to 272 atoms): 313 to 1,167 s each on 16 vCPUs (AMD EPYC, Intel Xeon).", "r²SCAN single point in our DFT code (264 atoms): 1,643 s on 16 vCPUs (AMD EPYC).", "r²SCAN single point in our DFT code, 3 runs (246 to 272 atoms): 359 to 415 s each on 16 vCPUs (AMD EPYC, Intel Xeon)."]}